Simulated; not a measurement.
{"material": "Tl in Ag at 900 K", "family": "solutes at the grain boundaries of a chip's metals", "design": {"metal": "Ag", "solute": "Tl", "kelvin": 900}, "subject": "A solute's segregation to high-angle grain boundaries of a metal", "method": "The DFT code: r²SCAN with PAW at 420 eV and Gaussian smearing of 0.2 eV, extrapolated to none, with spin where the host is Ni, and a starting spin on solutes that may keep one. One solute lies in a cube of 108 atoms, or at one of three high-angle boundaries in a periodic bicrystal of 88 to 100. The learned potential PET-OMat (or PET-MAD, for O and F in Ni) picks up to four sites at each, and DFT relaxes them. The boundaries' widths, the harmonic vibrations and the thermal expansion come from such a potential. White and Coghlan's isotherm combines the sites. Each energy is corrected, from DFT's stress, for the strain that the cell would release if the grain could swell or the boundary widen. The boundary's stiffness is the potential's.", "check_against_measurements": {"summary": "Fourteen pairs, eleven in Cu or Ni and one each in Al, Pt and Nb, were compared with tracer diffusion, Auger spectra, microanalysis and boundary energies (among them Divinski and co-workers' on Ag, Bi, Ge and Ni in Cu), whose methods can differ by 0.3 eV, and by 0.9 for Fe in Cu. The change between two solutes, which was tested only in Cu and Ni, was 0.28 eV off, against 0.46 for predicting no change (in Cu alone, 0.27 against 0.34), with 17 of 18 large changes in the right direction, and our values were on average 0.2 eV too strong, and up to 0.5, or 0.7 for Co in Nb, a metal that isn't offered because one of our boundaries in it is unsound. The measured values were about 0.6 of ours, so the error grows with the strength, and none stronger than −1.1 eV was checked outside Fe. In Fe, which isn't offered, ten pairs did worse than predicting no change (0.55 against 0.35). Six more pairs, whose measurements are probably only bounds, came out 0.2 to 0.7 eV stronger than those, and nothing checks a solute in Ag, the deepest site or the added volume. The clean boundaries' energies, which the reports print, failed a check against hot metals (0.92 J/m² in Cu, against 0.63).", "properties": {"free energy of segregation to the boundaries": {"bar": "missed, with an error in a change of 0.28 eV on the fourteen pairs that we picked after seeing the measurements and before calculating, which is just at the bar and beats the 0.46 of predicting no change, and of 0.47 eV, with 12 of 18 large changes in the right direction, under the rules as first written, where predicting no change gives 0.39", "least_change_taken_as_resolved": "0.55 eV"}}, "failed": {"a clean boundary's energy": "an error in a change of 0.60 in the logarithm, against a bar of 0.30 and 0.50 for predicting no change"}}, "limits": "Three ordered boundaries stand for a polycrystal's. The sites fill independently, so solutes neither attract nor repel one another, beyond their own images 7 to 10 Å away. Whether the solute would dissolve or precipitate isn't tested. A site is set aside if the boundary rebuilds around it and stays so without the solute. In the small cell one grain can slide about 1 Å towards a solute. Such sites are kept, and their number is rough. A solute with no preference comes out near −0.05 eV, since the sites that are counted can make several monolayers. A solute with spin starts from one state in each cell, and no lower one is sought. In test cells of non-magnetic metals, of which only Cu's had a grain boundary, other starts lowered none by more than 0.13 eV, except Co in Au (0.7 eV).", "values": [{"property": "volume that one dissolved atom adds", "value": 7.466, "unit": "Å³"}, {"property": "free energy of segregation to the boundaries", "value": -0.222, "unit": "eV"}, {"property": "segregation energy at the deepest site that was calculated", "value": -0.418, "unit": "eV"}], "free_energy_of_segregation_eV_by_kelvin": {"400": -0.273, "500": -0.26, "600": -0.248, "700": -0.238, "800": -0.229, "900": -0.222}, "report": "Ag is fcc here, with a = 4.105 Å and a bulk modulus of 102 GPa.\nIn the grain, Tl (in place of one Ag, 12 neighbours at 2.96 Å and the next at 4.12) changes the volume by +7.47 Å³, or +43% of one Ag atom's. The learned potential PET-OMat relaxed that cell, and r²SCAN's forces on it were too small to ask for a further step.\nThe energy to move one Tl from the grain to each site, without vibrations, so that a negative one attracts it. The learned potential PET-OMat picked and first relaxed these sites, and r²SCAN in the DFT code relaxed them further wherever its forces asked for that. A site's number names a place in that clean boundary, and is the same for every solute in this metal. Its count can take in other sites that are nearly alike.\n  Σ5(210) tilt, clean 0.58 J/m² at 0 K:\n    -0.42 eV, counted as 5.3 sites/nm² (in place of one Ag, 0.1 Å from site 3, 12 neighbours at 3.04–3.14 Å and the next at 4.10)\n    -0.29 eV, counted as 10.6 sites/nm² (in place of one Ag, 0.4 Å from site 2, 15 neighbours at 2.85–3.81 Å and the next at 4.12)\n    -0.25 eV, counted as 10.6 sites/nm² (in place of one Ag, 0.1 Å from site 1, with like sites only 2.62 Å apart, 10 neighbours at 2.65–3.18 Å and the next at 3.95)\n  Σ9(221) tilt, clean 0.45 J/m² at 0 K:\n    -0.08 eV, counted as 7.9 sites/nm² (in place of one Ag, 0.2 Å from site 5, with like sites only 2.90 Å apart, 12 neighbours at 2.90–3.41 Å and the next at 3.90)\n    -0.08 eV, counted as 7.9 sites/nm² (in place of one Ag, 0.2 Å from site 3, with like sites only 2.90 Å apart, 11 neighbours at 2.76–3.35 Å and the next at 3.88)\n    -0.06 eV, counted as 7.9 sites/nm² (in place of one Ag, 0.0 Å from site 1, with like sites only 2.90 Å apart, 10 neighbours at 2.80–2.95 Å and the next at 3.97)\n  Σ5(100) twist, clean 0.47 J/m² at 0 K:\n    -0.37 eV, counted as 4.7 sites/nm² (in place of one Ag, 0.0 Å from site 2, 12 neighbours at 3.03–3.10 Å and the next at 4.03)\n    -0.28 eV, counted as 19.0 sites/nm² (in place of one Ag, 0.1 Å from site 1, with like sites only 2.71 Å apart, 10 neighbours at 2.75–3.12 Å and the next at 3.59)\n    -0.05 eV, counted as 19.0 sites/nm² (in place of one Ag, 0.1 Å from site 3, with like sites only 2.85 Å apart, 12 neighbours at 2.88–3.08 Å and the next at 4.00)\nTo the three boundaries together, at 900 K and a quarter of a monolayer, the free energy of segregation is -0.22 eV. It would be -0.33 without the vibrations and thermal expansion, which are the learned potential's, on the structures that it relaxed.", "cells": [{"cell": "clean grain", "dft_version": "0.2.0", "k_mesh": [6, 6, 6], "energy_eV": -821225.5032094361, "stress_GPa": [[0.0319, -0.0, 0.0], [-0.0, 0.0319, -0.0], [0.0, -0.0, 0.0319]], "total_site_moment_bohr_magnetons": 0.0, "start_made_by": "the ideal lattice", "start_angstrom": {"symbols": ["Ag", "Ag", "Ag", "Ag", "Ag", "Ag", "Ag", "Ag", "Ag", "Ag", "Ag", "Ag", "Ag", "Ag", "Ag", "Ag", "Ag", "Ag", "Ag", "Ag", "Ag", "Ag", "Ag", "Ag", "Ag", "Ag", "Ag", "Ag", "Ag", "Ag", "Ag", "Ag", "Ag", "Ag", "Ag", "Ag", "Ag", "Ag", "Ag", "Ag", "Ag", "Ag", "Ag", "Ag", "Ag", "Ag", "Ag", "Ag", "Ag", "Ag", "Ag", "Ag", "Ag", "Ag", "Ag", "Ag", "Ag", "Ag", "Ag", "Ag", "Ag", "Ag", "Ag", "Ag", "Ag", "Ag", "Ag", "Ag", "Ag", "Ag", "Ag", "Ag", "Ag", "Ag", "Ag", "Ag", "Ag", "Ag", "Ag", "Ag", "Ag", "Ag", "Ag", "Ag", "Ag", "Ag", "Ag", "Ag", "Ag", "Ag", "Ag", "Ag", "Ag", "Ag", "Ag", "Ag", "Ag", "Ag", "Ag", "Ag", "Ag", "Ag", "Ag", "Ag", "Ag", "Ag", "Ag", "Ag"], "cell": [[12.3144, 0.0, 0.0], [0.0, 12.3144, 0.0], [0.0, 0.0, 12.3144]], "positions": [[0.0, 0.0, 0.0], [0.0, 2.0524, 2.0524], [2.0524, 0.0, 2.0524], [2.0524, 2.0524, 0.0], [0.0, 0.0, 4.1048], [0.0, 2.0524, 6.1572], [2.0524, 0.0, 6.1572], [2.0524, 2.0524, 4.1048], [0.0, 0.0, 8.2096], [0.0, 2.0524, 10.262], [2.0524, 0.0, 10.262], [2.0524, 2.0524, 8.2096], [0.0, 4.1048, 0.0], [0.0, 6.1572, 2.0524], [2.0524, 4.1048, 2.0524], [2.0524, 6.1572, 0.0], [0.0, 4.1048, 4.1048], [0.0, 6.1572, 6.1572], [2.0524, 4.1048, 6.1572], [2.0524, 6.1572, 4.1048], [0.0, 4.1048, 8.2096], [0.0, 6.1572, 10.262], [2.0524, 4.1048, 10.262], [2.0524, 6.1572, 8.2096], [0.0, 8.2096, 0.0], [0.0, 10.262, 2.0524], [2.0524, 8.2096, 2.0524], [2.0524, 10.262, 0.0], [0.0, 8.2096, 4.1048], [0.0, 10.262, 6.1572], [2.0524, 8.2096, 6.1572], [2.0524, 10.262, 4.1048], [0.0, 8.2096, 8.2096], [0.0, 10.262, 10.262], [2.0524, 8.2096, 10.262], [2.0524, 10.262, 8.2096], [4.1048, 0.0, 0.0], [4.1048, 2.0524, 2.0524], [6.1572, 0.0, 2.0524], [6.1572, 2.0524, 0.0], [4.1048, 0.0, 4.1048], [4.1048, 2.0524, 6.1572], [6.1572, 0.0, 6.1572], [6.1572, 2.0524, 4.1048], [4.1048, 0.0, 8.2096], [4.1048, 2.0524, 10.262], [6.1572, 0.0, 10.262], [6.1572, 2.0524, 8.2096], [4.1048, 4.1048, 0.0], [4.1048, 6.1572, 2.0524], [6.1572, 4.1048, 2.0524], [6.1572, 6.1572, 0.0], [4.1048, 4.1048, 4.1048], [4.1048, 6.1572, 6.1572], [6.1572, 4.1048, 6.1572], [6.1572, 6.1572, 4.1048], [4.1048, 4.1048, 8.2096], [4.1048, 6.1572, 10.262], [6.1572, 4.1048, 10.262], [6.1572, 6.1572, 8.2096], [4.1048, 8.2096, 0.0], [4.1048, 10.262, 2.0524], [6.1572, 8.2096, 2.0524], [6.1572, 10.262, 0.0], [4.1048, 8.2096, 4.1048], [4.1048, 10.262, 6.1572], [6.1572, 8.2096, 6.1572], [6.1572, 10.262, 4.1048], [4.1048, 8.2096, 8.2096], [4.1048, 10.262, 10.262], [6.1572, 8.2096, 10.262], [6.1572, 10.262, 8.2096], [8.2096, 0.0, 0.0], [8.2096, 2.0524, 2.0524], [10.262, 0.0, 2.0524], [10.262, 2.0524, 0.0], [8.2096, 0.0, 4.1048], [8.2096, 2.0524, 6.1572], [10.262, 0.0, 6.1572], [10.262, 2.0524, 4.1048], [8.2096, 0.0, 8.2096], [8.2096, 2.0524, 10.262], [10.262, 0.0, 10.262], [10.262, 2.0524, 8.2096], [8.2096, 4.1048, 0.0], [8.2096, 6.1572, 2.0524], [10.262, 4.1048, 2.0524], [10.262, 6.1572, 0.0], [8.2096, 4.1048, 4.1048], [8.2096, 6.1572, 6.1572], [10.262, 4.1048, 6.1572], [10.262, 6.1572, 4.1048], [8.2096, 4.1048, 8.2096], [8.2096, 6.1572, 10.262], [10.262, 4.1048, 10.262], [10.262, 6.1572, 8.2096], [8.2096, 8.2096, 0.0], [8.2096, 10.262, 2.0524], [10.262, 8.2096, 2.0524], [10.262, 10.262, 0.0], [8.2096, 8.2096, 4.1048], [8.2096, 10.262, 6.1572], [10.262, 8.2096, 6.1572], [10.262, 10.262, 4.1048], [8.2096, 8.2096, 8.2096], [8.2096, 10.262, 10.262], [10.262, 8.2096, 10.262], [10.262, 10.262, 8.2096]]}, "relaxed_by_dft_angstrom": {"symbols": ["Ag", "Ag", "Ag", "Ag", "Ag", "Ag", "Ag", "Ag", "Ag", "Ag", "Ag", "Ag", "Ag", "Ag", "Ag", "Ag", "Ag", "Ag", "Ag", "Ag", "Ag", "Ag", "Ag", "Ag", "Ag", "Ag", "Ag", "Ag", "Ag", "Ag", "Ag", "Ag", "Ag", "Ag", "Ag", "Ag", "Ag", "Ag", "Ag", "Ag", "Ag", "Ag", "Ag", "Ag", "Ag", "Ag", "Ag", "Ag", "Ag", "Ag", "Ag", "Ag", "Ag", "Ag", "Ag", "Ag", "Ag", "Ag", "Ag", "Ag", "Ag", "Ag", "Ag", "Ag", "Ag", "Ag", "Ag", "Ag", "Ag", "Ag", "Ag", "Ag", "Ag", "Ag", "Ag", "Ag", "Ag", "Ag", "Ag", "Ag", "Ag", "Ag", "Ag", "Ag", "Ag", "Ag", "Ag", "Ag", "Ag", "Ag", "Ag", "Ag", "Ag", "Ag", "Ag", "Ag", "Ag", "Ag", "Ag", "Ag", "Ag", "Ag", "Ag", "Ag", "Ag", "Ag", "Ag", "Ag"], "cell": [[12.3144, 0.0, 0.0], [0.0, 12.3144, 0.0], [0.0, 0.0, 12.3144]], "positions": [[0.0, 0.0, 0.0], [0.0, 2.0524, 2.0524], [2.0524, 0.0, 2.0524], [2.0524, 2.0524, 0.0], [0.0, 0.0, 4.1048], [0.0, 2.0524, 6.1572], [2.0524, 0.0, 6.1572], [2.0524, 2.0524, 4.1048], [0.0, 0.0, 8.2096], [0.0, 2.0524, 10.262], [2.0524, 0.0, 10.262], [2.0524, 2.0524, 8.2096], [0.0, 4.1048, 0.0], [0.0, 6.1572, 2.0524], [2.0524, 4.1048, 2.0524], [2.0524, 6.1572, 0.0], [0.0, 4.1048, 4.1048], [0.0, 6.1572, 6.1572], [2.0524, 4.1048, 6.1572], [2.0524, 6.1572, 4.1048], [0.0, 4.1048, 8.2096], [0.0, 6.1572, 10.262], [2.0524, 4.1048, 10.262], [2.0524, 6.1572, 8.2096], [0.0, 8.2096, 0.0], [0.0, 10.262, 2.0524], [2.0524, 8.2096, 2.0524], [2.0524, 10.262, 0.0], [0.0, 8.2096, 4.1048], [0.0, 10.262, 6.1572], [2.0524, 8.2096, 6.1572], [2.0524, 10.262, 4.1048], [0.0, 8.2096, 8.2096], [0.0, 10.262, 10.262], [2.0524, 8.2096, 10.262], [2.0524, 10.262, 8.2096], [4.1048, 0.0, 0.0], [4.1048, 2.0524, 2.0524], [6.1572, 0.0, 2.0524], [6.1572, 2.0524, 0.0], [4.1048, 0.0, 4.1048], [4.1048, 2.0524, 6.1572], [6.1572, 0.0, 6.1572], [6.1572, 2.0524, 4.1048], [4.1048, 0.0, 8.2096], [4.1048, 2.0524, 10.262], [6.1572, 0.0, 10.262], [6.1572, 2.0524, 8.2096], [4.1048, 4.1048, 0.0], [4.1048, 6.1572, 2.0524], [6.1572, 4.1048, 2.0524], [6.1572, 6.1572, 0.0], [4.1048, 4.1048, 4.1048], [4.1048, 6.1572, 6.1572], [6.1572, 4.1048, 6.1572], [6.1572, 6.1572, 4.1048], [4.1048, 4.1048, 8.2096], [4.1048, 6.1572, 10.262], [6.1572, 4.1048, 10.262], [6.1572, 6.1572, 8.2096], [4.1048, 8.2096, 0.0], [4.1048, 10.262, 2.0524], [6.1572, 8.2096, 2.0524], [6.1572, 10.262, 0.0], [4.1048, 8.2096, 4.1048], [4.1048, 10.262, 6.1572], [6.1572, 8.2096, 6.1572], [6.1572, 10.262, 4.1048], [4.1048, 8.2096, 8.2096], [4.1048, 10.262, 10.262], [6.1572, 8.2096, 10.262], [6.1572, 10.262, 8.2096], [8.2096, 0.0, 0.0], [8.2096, 2.0524, 2.0524], [10.262, 0.0, 2.0524], [10.262, 2.0524, 0.0], [8.2096, 0.0, 4.1048], [8.2096, 2.0524, 6.1572], [10.262, 0.0, 6.1572], [10.262, 2.0524, 4.1048], [8.2096, 0.0, 8.2096], [8.2096, 2.0524, 10.262], [10.262, 0.0, 10.262], [10.262, 2.0524, 8.2096], [8.2096, 4.1048, 0.0], [8.2096, 6.1572, 2.0524], [10.262, 4.1048, 2.0524], [10.262, 6.1572, 0.0], [8.2096, 4.1048, 4.1048], [8.2096, 6.1572, 6.1572], [10.262, 4.1048, 6.1572], [10.262, 6.1572, 4.1048], [8.2096, 4.1048, 8.2096], [8.2096, 6.1572, 10.262], [10.262, 4.1048, 10.262], [10.262, 6.1572, 8.2096], [8.2096, 8.2096, 0.0], [8.2096, 10.262, 2.0524], [10.262, 8.2096, 2.0524], [10.262, 10.262, 0.0], [8.2096, 8.2096, 4.1048], [8.2096, 10.262, 6.1572], [10.262, 8.2096, 6.1572], [10.262, 10.262, 4.1048], [8.2096, 8.2096, 8.2096], [8.2096, 10.262, 10.262], [10.262, 8.2096, 10.262], [10.262, 10.262, 8.2096]]}}, {"cell": "grain with one Tl", "site": "in place of one Ag, 12 neighbours at 2.96 Å and the next at 4.12", "energy_from_the_grain_eV": 0.0, "k_mesh": [6, 6, 6], "energy_eV": -825079.7687166326, "stress_GPa": [[-0.3767, -0.0, -0.0], [-0.0, -0.3767, -0.0], [-0.0, -0.0, -0.3767]], "total_site_moment_bohr_magnetons": 0.0, "start_made_by": "relaxation in the learned potential PET-OMat", "start_angstrom": {"symbols": ["Tl", "Ag", "Ag", "Ag", "Ag", "Ag", "Ag", "Ag", "Ag", "Ag", "Ag", "Ag", "Ag", "Ag", "Ag", "Ag", "Ag", "Ag", "Ag", "Ag", "Ag", "Ag", "Ag", "Ag", "Ag", "Ag", "Ag", "Ag", "Ag", "Ag", "Ag", "Ag", "Ag", "Ag", "Ag", "Ag", "Ag", "Ag", "Ag", "Ag", "Ag", "Ag", "Ag", "Ag", "Ag", "Ag", "Ag", "Ag", "Ag", "Ag", "Ag", "Ag", "Ag", "Ag", "Ag", "Ag", "Ag", "Ag", "Ag", "Ag", "Ag", "Ag", "Ag", "Ag", "Ag", "Ag", "Ag", "Ag", "Ag", "Ag", "Ag", "Ag", "Ag", "Ag", "Ag", "Ag", "Ag", "Ag", "Ag", "Ag", "Ag", "Ag", "Ag", "Ag", "Ag", "Ag", "Ag", "Ag", "Ag", "Ag", "Ag", "Ag", "Ag", "Ag", "Ag", "Ag", "Ag", "Ag", "Ag", "Ag", "Ag", "Ag", "Ag", "Ag", "Ag", "Ag", "Ag", "Ag"], "cell": [[12.3144, 0.0, 0.0], [0.0, 12.3144, 0.0], [0.0, 0.0, 12.3144]], "positions": [[0.001142, 0.002503, 0.005775], [0.001142, 2.09343, 2.096702], [2.092069, 0.002503, 2.096702], [2.092069, 2.09343, 0.005775], [0.001142, 0.002503, 4.121059], [0.001142, 2.058162, 6.162975], [2.056801, 0.002503, 6.162975], [2.059549, 2.060911, 4.119793], [0.001142, 0.002503, 8.204891], [0.001142, 2.09343, 10.229248], [2.092069, 0.002503, 10.229248], [2.059549, 2.060911, 8.206158], [0.001142, 4.117787, 0.005775], [0.001142, 6.159703, 2.061434], [2.059549, 4.116521, 2.064183], [2.056801, 6.159703, 0.005775], [0.001142, 4.118916, 4.122188], [0.001142, 6.159703, 6.162975], [2.057148, 4.110416, 6.162975], [2.057148, 6.159703, 4.113688], [0.001142, 4.118916, 8.203762], [0.001142, 6.159703, 10.264516], [2.059549, 4.116521, 10.261767], [2.057148, 6.159703, 8.212262], [0.001142, 8.201619, 0.005775], [0.001142, 10.225976, 2.096702], [2.059549, 8.202886, 2.064183], [2.092069, 10.225976, 0.005775], [0.001142, 8.20049, 4.122188], [0.001142, 10.261244, 6.162975], [2.057148, 8.20899, 6.162975], [2.059549, 10.258495, 4.119793], [0.001142, 8.20049, 8.203762], [0.001142, 10.225976, 10.229248], [2.059549, 8.202886, 10.261767], [2.059549, 10.258495, 8.206158], [4.116425, 0.002503, 0.005775], [4.115159, 2.060911, 2.064183], [6.158342, 0.002503, 2.061434], [6.158342, 2.058162, 0.005775], [4.117555, 0.002503, 4.122188], [4.109054, 2.058509, 6.162975], [6.158342, 0.002503, 6.162975], [6.158342, 2.058509, 4.113688], [4.117555, 0.002503, 8.203762], [4.115159, 2.060911, 10.261767], [6.158342, 0.002503, 10.264516], [6.158342, 2.058509, 8.212262], [4.117555, 4.118916, 0.005775], [4.109054, 6.159703, 2.061781], [6.158342, 4.110416, 2.061781], [6.158342, 6.159703, 0.005775], [4.108993, 4.110354, 4.113626], [4.108114, 6.159703, 6.162975], [6.158342, 4.109476, 6.162975], [6.158342, 6.159703, 4.112748], [4.108993, 4.110354, 8.212324], [4.109054, 6.159703, 10.264169], [6.158342, 4.110416, 10.264169], [6.158342, 6.159703, 8.213202], [4.117555, 8.20049, 0.005775], [4.115159, 10.258495, 2.064183], [6.158342, 8.20899, 2.061781], [6.158342, 10.261244, 0.005775], [4.108993, 8.209052, 4.113626], [4.109054, 10.260897, 6.162975], [6.158342, 8.20993, 6.162975], [6.158342, 10.260897, 4.113688], [4.108993, 8.209052, 8.212324], [4.115159, 10.258495, 10.261767], [6.158342, 8.20899, 10.264169], [6.158342, 10.260897, 8.212262], [8.200258, 0.002503, 0.005775], [8.201524, 2.060911, 2.064183], [10.224614, 0.002503, 2.096702], [10.224614, 2.09343, 0.005775], [8.199128, 0.002503, 4.122188], [8.207629, 2.058509, 6.162975], [10.259882, 0.002503, 6.162975], [10.257134, 2.060911, 4.119793], [8.199128, 0.002503, 8.203762], [8.201524, 2.060911, 10.261767], [10.224614, 0.002503, 10.229248], [10.257134, 2.060911, 8.206158], [8.199128, 4.118916, 0.005775], [8.207629, 6.159703, 2.061781], [10.257134, 4.116521, 2.064183], [10.259882, 6.159703, 0.005775], [8.20769, 4.110354, 4.113626], [8.208569, 6.159703, 6.162975], [10.259535, 4.110416, 6.162975], [10.259535, 6.159703, 4.113688], [8.20769, 4.110354, 8.212324], [8.207629, 6.159703, 10.264169], [10.257134, 4.116521, 10.261767], [10.259535, 6.159703, 8.212262], [8.199128, 8.20049, 0.005775], [8.201524, 10.258495, 2.064183], [10.257134, 8.202886, 2.064183], [10.224614, 10.225976, 0.005775], [8.20769, 8.209052, 4.113626], [8.207629, 10.260897, 6.162975], [10.259535, 8.20899, 6.162975], [10.257134, 10.258495, 4.119793], [8.20769, 8.209052, 8.212324], [8.201524, 10.258495, 10.261767], [10.257134, 8.202886, 10.261767], [10.257134, 10.258495, 8.206158]]}, "relaxed_by_dft_angstrom": {"symbols": ["Tl", "Ag", "Ag", "Ag", "Ag", "Ag", "Ag", "Ag", "Ag", "Ag", "Ag", "Ag", "Ag", "Ag", "Ag", "Ag", "Ag", "Ag", "Ag", "Ag", "Ag", "Ag", "Ag", "Ag", "Ag", "Ag", "Ag", "Ag", "Ag", "Ag", "Ag", "Ag", "Ag", "Ag", "Ag", "Ag", "Ag", "Ag", "Ag", "Ag", "Ag", "Ag", "Ag", "Ag", "Ag", "Ag", "Ag", "Ag", "Ag", "Ag", "Ag", "Ag", "Ag", "Ag", "Ag", "Ag", "Ag", "Ag", "Ag", "Ag", "Ag", "Ag", "Ag", "Ag", "Ag", "Ag", "Ag", "Ag", "Ag", "Ag", "Ag", "Ag", "Ag", "Ag", "Ag", "Ag", "Ag", "Ag", "Ag", "Ag", "Ag", "Ag", "Ag", "Ag", "Ag", "Ag", "Ag", "Ag", "Ag", "Ag", "Ag", "Ag", "Ag", "Ag", "Ag", "Ag", "Ag", "Ag", "Ag", "Ag", "Ag", "Ag", "Ag", "Ag", "Ag", "Ag", "Ag", "Ag"], "cell": [[12.3144, 0.0, 0.0], [0.0, 12.3144, 0.0], [0.0, 0.0, 12.3144]], "positions": [[0.001142, 0.002503, 0.005775], [0.001142, 2.09343, 2.096702], [2.092069, 0.002503, 2.096702], [2.092069, 2.09343, 0.005775], [0.001142, 0.002503, 4.121059], [0.001142, 2.058162, 6.162975], [2.056801, 0.002503, 6.162975], [2.059549, 2.060911, 4.119793], [0.001142, 0.002503, 8.204891], [0.001142, 2.09343, 10.229248], [2.092069, 0.002503, 10.229248], [2.059549, 2.060911, 8.206158], [0.001142, 4.117787, 0.005775], [0.001142, 6.159703, 2.061434], [2.059549, 4.116521, 2.064183], [2.056801, 6.159703, 0.005775], [0.001142, 4.118916, 4.122188], [0.001142, 6.159703, 6.162975], [2.057148, 4.110416, 6.162975], [2.057148, 6.159703, 4.113688], [0.001142, 4.118916, 8.203762], [0.001142, 6.159703, 10.264516], [2.059549, 4.116521, 10.261767], [2.057148, 6.159703, 8.212262], [0.001142, 8.201619, 0.005775], [0.001142, 10.225976, 2.096702], [2.059549, 8.202886, 2.064183], [2.092069, 10.225976, 0.005775], [0.001142, 8.20049, 4.122188], [0.001142, 10.261244, 6.162975], [2.057148, 8.20899, 6.162975], [2.059549, 10.258495, 4.119793], [0.001142, 8.20049, 8.203762], [0.001142, 10.225976, 10.229248], [2.059549, 8.202886, 10.261767], [2.059549, 10.258495, 8.206158], [4.116426, 0.002503, 0.005775], [4.115159, 2.060911, 2.064183], [6.158342, 0.002503, 2.061434], [6.158342, 2.058162, 0.005775], [4.117555, 0.002503, 4.122188], [4.109055, 2.058509, 6.162975], [6.158342, 0.002503, 6.162975], [6.158342, 2.058509, 4.113688], [4.117555, 0.002503, 8.203762], [4.115159, 2.060911, 10.261767], [6.158342, 0.002503, 10.264516], [6.158342, 2.058509, 8.212262], [4.117555, 4.118916, 0.005775], [4.109055, 6.159703, 2.061781], [6.158342, 4.110416, 2.061781], [6.158342, 6.159703, 0.005775], [4.108993, 4.110354, 4.113626], [4.108114, 6.159703, 6.162975], [6.158342, 4.109476, 6.162975], [6.158342, 6.159703, 4.112748], [4.108993, 4.110354, 8.212324], [4.109055, 6.159703, 10.264169], [6.158342, 4.110416, 10.264169], [6.158342, 6.159703, 8.213202], [4.117555, 8.20049, 0.005775], [4.115159, 10.258495, 2.064183], [6.158342, 8.20899, 2.061781], [6.158342, 10.261244, 0.005775], [4.108993, 8.209052, 4.113626], [4.109055, 10.260897, 6.162975], [6.158342, 8.20993, 6.162975], [6.158342, 10.260897, 4.113688], [4.108993, 8.209052, 8.212324], [4.115159, 10.258495, 10.261767], [6.158342, 8.20899, 10.264169], [6.158342, 10.260897, 8.212262], [8.200258, 0.002503, 0.005775], [8.201524, 2.060911, 2.064183], [10.224614, 0.002503, 2.096702], [10.224614, 2.09343, 0.005775], [8.199129, 0.002503, 4.122188], [8.207629, 2.058509, 6.162975], [10.259882, 0.002503, 6.162975], [10.257134, 2.060911, 4.119793], [8.199129, 0.002503, 8.203762], [8.201524, 2.060911, 10.261767], [10.224614, 0.002503, 10.229248], [10.257134, 2.060911, 8.206158], [8.199129, 4.118916, 0.005775], [8.207629, 6.159703, 2.061781], [10.257134, 4.116521, 2.064183], [10.259882, 6.159703, 0.005775], [8.20769, 4.110354, 4.113626], [8.208569, 6.159703, 6.162975], [10.259536, 4.110416, 6.162975], [10.259536, 6.159703, 4.113688], [8.20769, 4.110354, 8.212324], [8.207629, 6.159703, 10.264169], [10.257134, 4.116521, 10.261767], [10.259536, 6.159703, 8.212262], [8.199129, 8.20049, 0.005775], [8.201524, 10.258495, 2.064183], [10.257134, 8.202886, 2.064183], [10.224614, 10.225976, 0.005775], [8.20769, 8.209052, 4.113626], [8.207629, 10.260897, 6.162975], [10.259536, 8.20899, 6.162975], [10.257134, 10.258495, 4.119793], [8.20769, 8.209052, 8.212324], [8.201524, 10.258495, 10.261767], [10.257134, 8.202886, 10.261767], [10.257134, 10.258495, 8.206158]]}}, {"cell": "clean Σ5(210) tilt boundary", "dft_version": "0.2.0", "k_mesh": [4, 4, 2], "energy_eV": -669141.2362920506, "stress_GPa": [[1.3057, 0.0132, -0.051], [0.0132, 1.2014, -0.0034], [-0.051, -0.0034, -0.1308]], "total_site_moment_bohr_magnetons": 0.0, "start_made_by": "relaxation in the learned potential PET-OMat", "start_angstrom": {"symbols": ["Ag", "Ag", "Ag", "Ag", "Ag", "Ag", "Ag", "Ag", "Ag", "Ag", "Ag", "Ag", "Ag", "Ag", "Ag", "Ag", "Ag", "Ag", "Ag", "Ag", "Ag", "Ag", "Ag", "Ag", "Ag", "Ag", "Ag", "Ag", "Ag", "Ag", "Ag", "Ag", "Ag", "Ag", "Ag", "Ag", "Ag", "Ag", "Ag", "Ag", "Ag", "Ag", "Ag", "Ag", "Ag", "Ag", "Ag", "Ag", "Ag", "Ag", "Ag", "Ag", "Ag", "Ag", "Ag", "Ag", "Ag", "Ag", "Ag", "Ag", "Ag", "Ag", "Ag", "Ag", "Ag", "Ag", "Ag", "Ag", "Ag", "Ag", "Ag", "Ag", "Ag", "Ag", "Ag", "Ag", "Ag", "Ag", "Ag", "Ag", "Ag", "Ag", "Ag", "Ag", "Ag", "Ag", "Ag", "Ag"], "cell": [[8.2096, 0.0, 0.0], [0.0, 9.178612, 0.0], [-2.086607, -0.99435, 21.018016]], "positions": [[4.089024, 8.256293, 16.627989], [6.142003, 0.903099, 17.234686], [4.088238, 2.681106, 18.264628], [4.086568, -0.025591, 19.234458], [6.138613, 1.785437, 20.091038], [6.138216, -0.969937, 21.029287], [2.067226, 1.858345, 0.949521], [4.119271, 3.669373, 1.806101], [4.117601, 0.962676, 2.775931], [2.063837, 2.740683, 3.805873], [2.064415, -0.023205, 4.41257], [4.09485, 1.889257, 15.314004], [6.152598, 3.696164, 14.006377], [2.047159, 0.931087, 13.394127], [4.10083, 2.707846, 12.372194], [4.102263, 0.012988, 11.399989], [2.05052, 1.821891, 10.520279], [4.103576, 3.630794, 9.64057], [4.10501, 0.935936, 8.668365], [6.158681, 2.712695, 7.646432], [2.053241, -0.052382, 7.034182], [4.11099, 1.754525, 5.726555], [6.141424, 3.666987, 16.627989], [-0.015197, 5.492405, 17.234686], [6.140638, 7.270412, 18.264628], [6.138968, 4.563715, 19.234458], [-0.018587, 6.374743, 20.091038], [-0.018984, 3.619369, 21.029287], [4.119626, 6.447651, 0.949521], [6.171671, 8.258678, 1.806101], [6.170001, 5.551982, 2.775931], [4.116237, 7.329989, 3.805873], [4.116815, 4.566101, 4.41257], [6.14725, 6.478562, 15.314004], [-0.004602, 8.28547, 14.006377], [4.099559, 5.520393, 13.394127], [6.15323, 7.297152, 12.372194], [6.154663, 4.602294, 11.399989], [4.10292, 6.411197, 10.520279], [6.155976, 8.2201, 9.64057], [6.15741, 5.525242, 8.668365], [0.001481, 7.302001, 7.646432], [4.105641, 4.536924, 7.034182], [6.16339, 6.343831, 5.726555], [-0.015776, 8.256293, 16.627989], [2.037203, 0.903099, 17.234686], [-0.016562, 2.681106, 18.264628], [-0.018232, -0.025591, 19.234458], [2.033813, 1.785437, 20.091038], [2.033416, -0.969937, 21.029287], [6.172026, 1.858345, 0.949521], [0.014471, 3.669373, 1.806101], [0.012801, 0.962676, 2.775931], [6.168637, 2.740683, 3.805873], [6.169215, -0.023205, 4.41257], [-0.00995, 1.889257, 15.314004], [2.047798, 3.696164, 14.006377], [6.151959, 0.931087, 13.394127], [-0.00397, 2.707846, 12.372194], [-0.002537, 0.012988, 11.399989], [6.15532, 1.821891, 10.520279], [-0.001224, 3.630794, 9.64057], [0.00021, 0.935936, 8.668365], [2.053881, 2.712695, 7.646432], [6.158041, -0.052382, 7.034182], [0.00619, 1.754525, 5.726555], [2.036624, 3.666987, 16.627989], [4.089603, 5.492405, 17.234686], [2.035838, 7.270412, 18.264628], [2.034168, 4.563715, 19.234458], [4.086213, 6.374743, 20.091038], [4.085816, 3.619369, 21.029287], [0.014826, 6.447651, 0.949521], [2.066871, 8.258678, 1.806101], [2.065201, 5.551982, 2.775931], [0.011437, 7.329989, 3.805873], [0.012015, 4.566101, 4.41257], [2.04245, 6.478562, 15.314004], [4.100198, 8.28547, 14.006377], [-0.005241, 5.520393, 13.394127], [2.04843, 7.297152, 12.372194], [2.049863, 4.602294, 11.399989], [-0.00188, 6.411197, 10.520279], [2.051176, 8.2201, 9.64057], [2.05261, 5.525242, 8.668365], [4.106281, 7.302001, 7.646432], [0.000841, 4.536924, 7.034182], [2.05859, 6.343831, 5.726555]]}, "relaxed_by_dft_angstrom": {"symbols": ["Ag", "Ag", "Ag", "Ag", "Ag", "Ag", "Ag", "Ag", "Ag", "Ag", "Ag", "Ag", "Ag", "Ag", "Ag", "Ag", "Ag", "Ag", "Ag", "Ag", "Ag", "Ag", "Ag", "Ag", "Ag", "Ag", "Ag", "Ag", "Ag", "Ag", "Ag", "Ag", "Ag", "Ag", "Ag", "Ag", "Ag", "Ag", "Ag", "Ag", "Ag", "Ag", "Ag", "Ag", "Ag", "Ag", "Ag", "Ag", "Ag", "Ag", "Ag", "Ag", "Ag", "Ag", "Ag", "Ag", "Ag", "Ag", "Ag", "Ag", "Ag", "Ag", "Ag", "Ag", "Ag", "Ag", "Ag", "Ag", "Ag", "Ag", "Ag", "Ag", "Ag", "Ag", "Ag", "Ag", "Ag", "Ag", "Ag", "Ag", "Ag", "Ag", "Ag", "Ag", "Ag", "Ag", "Ag", "Ag"], "cell": [[8.2096, 0.0, 0.0], [0.0, 9.178612, 0.0], [-2.086607, -0.99435, 21.018016]], "positions": [[4.089024, 8.256293, 16.627989], [6.142003, 0.903099, 17.234686], [4.088238, 2.681106, 18.264628], [4.086568, -0.025591, 19.234458], [6.138613, 1.785437, 20.091038], [6.138216, -0.969937, 21.029287], [2.067226, 1.858345, 0.949521], [4.119271, 3.669373, 1.806101], [4.117601, 0.962676, 2.775931], [2.063837, 2.740683, 3.805873], [2.064415, -0.023205, 4.41257], [4.09485, 1.889257, 15.314004], [6.152598, 3.696164, 14.006377], [2.047159, 0.931087, 13.394127], [4.10083, 2.707846, 12.372194], [4.102263, 0.012988, 11.399989], [2.05052, 1.821891, 10.520279], [4.103576, 3.630794, 9.64057], [4.10501, 0.935936, 8.668365], [6.158681, 2.712695, 7.646432], [2.053241, -0.052382, 7.034182], [4.11099, 1.754525, 5.726555], [6.141424, 3.666987, 16.627989], [-0.015197, 5.492405, 17.234686], [6.140638, 7.270412, 18.264628], [6.138968, 4.563715, 19.234458], [-0.018587, 6.374743, 20.091038], [-0.018984, 3.619369, 21.029287], [4.119626, 6.447651, 0.949521], [6.171671, 8.258679, 1.806101], [6.170001, 5.551982, 2.775931], [4.116237, 7.329989, 3.805873], [4.116815, 4.566101, 4.41257], [6.14725, 6.478563, 15.314004], [-0.004602, 8.28547, 14.006377], [4.099559, 5.520393, 13.394127], [6.15323, 7.297152, 12.372194], [6.154663, 4.602294, 11.399989], [4.10292, 6.411197, 10.520279], [6.155976, 8.2201, 9.64057], [6.15741, 5.525242, 8.668365], [0.001481, 7.302001, 7.646432], [4.105641, 4.536924, 7.034182], [6.16339, 6.343831, 5.726555], [-0.015776, 8.256293, 16.627989], [2.037203, 0.903099, 17.234686], [-0.016562, 2.681106, 18.264628], [-0.018232, -0.025591, 19.234458], [2.033813, 1.785437, 20.091038], [2.033416, -0.969937, 21.029287], [6.172026, 1.858345, 0.949521], [0.014471, 3.669373, 1.806101], [0.012801, 0.962676, 2.775931], [6.168637, 2.740683, 3.805873], [6.169215, -0.023205, 4.41257], [-0.00995, 1.889257, 15.314004], [2.047798, 3.696164, 14.006377], [6.151959, 0.931087, 13.394127], [-0.00397, 2.707846, 12.372194], [-0.002537, 0.012988, 11.399989], [6.15532, 1.821891, 10.520279], [-0.001224, 3.630794, 9.64057], [0.00021, 0.935936, 8.668365], [2.053881, 2.712695, 7.646432], [6.158041, -0.052382, 7.034182], [0.00619, 1.754525, 5.726555], [2.036624, 3.666987, 16.627989], [4.089603, 5.492405, 17.234686], [2.035838, 7.270412, 18.264628], [2.034168, 4.563715, 19.234458], [4.086213, 6.374743, 20.091038], [4.085816, 3.619369, 21.029287], [0.014826, 6.447651, 0.949521], [2.066871, 8.258679, 1.806101], [2.065201, 5.551982, 2.775931], [0.011437, 7.329989, 3.805873], [0.012015, 4.566101, 4.41257], [2.04245, 6.478563, 15.314004], [4.100198, 8.28547, 14.006377], [-0.005241, 5.520393, 13.394127], [2.04843, 7.297152, 12.372194], [2.049863, 4.602294, 11.399989], [-0.00188, 6.411197, 10.520279], [2.051176, 8.2201, 9.64057], [2.05261, 5.525242, 8.668365], [4.106281, 7.302001, 7.646432], [0.000841, 4.536924, 7.034182], [2.05859, 6.343831, 5.726555]]}}, {"cell": "Σ5(210) tilt boundary with one Tl", "site": "in place of one Ag, 0.1 Å from site 3, 12 neighbours at 3.04–3.14 Å and the next at 4.10", "energy_from_the_grain_eV": -0.418, "k_mesh": [4, 4, 2], "energy_eV": -672995.918895415, "stress_GPa": [[0.9503, 0.0132, -0.0332], [0.0132, 0.7416, -0.0183], [-0.0332, -0.0183, -0.6023]], "total_site_moment_bohr_magnetons": 0.0, "start_made_by": "relaxation in the learned potential PET-OMat", "start_angstrom": {"symbols": ["Ag", "Ag", "Ag", "Ag", "Ag", "Ag", "Ag", "Ag", "Ag", "Ag", "Ag", "Ag", "Ag", "Ag", "Ag", "Ag", "Ag", "Ag", "Ag", "Ag", "Ag", "Ag", "Ag", "Ag", "Ag", "Ag", "Ag", "Ag", "Ag", "Ag", "Ag", "Ag", "Ag", "Ag", "Ag", "Ag", "Ag", "Ag", "Ag", "Ag", "Ag", "Ag", "Ag", "Ag", "Ag", "Ag", "Ag", "Ag", "Ag", "Ag", "Ag", "Ag", "Ag", "Ag", "Ag", "Tl", "Ag", "Ag", "Ag", "Ag", "Ag", "Ag", "Ag", "Ag", "Ag", "Ag", "Ag", "Ag", "Ag", "Ag", "Ag", "Ag", "Ag", "Ag", "Ag", "Ag", "Ag", "Ag", "Ag", "Ag", "Ag", "Ag", "Ag", "Ag", "Ag", "Ag", "Ag", "Ag"], "cell": [[8.2096, 0.0, 0.0], [0.0, 9.178612, 0.0], [-2.086607, -0.99435, 21.018016]], "positions": [[4.086478, 8.25634, 16.63389], [6.106473, 0.888373, 17.334989], [4.086808, 2.68802, 18.320247], [4.085689, -0.040176, 19.268144], [6.138177, 1.788965, 20.13222], [6.140053, -0.969808, 21.047504], [2.06593, 1.863239, 0.970164], [4.117895, 3.676852, 1.826664], [4.11657, 0.97213, 2.786675], [2.063283, 2.75363, 3.821328], [2.064068, -0.009685, 4.416603], [4.095152, 1.857407, 15.319704], [6.100494, 3.712564, 13.997853], [2.082379, 0.917064, 13.307045], [4.102817, 2.711049, 12.330467], [4.104098, -0.001708, 11.373724], [2.050908, 1.824788, 10.488088], [4.104845, 3.634438, 9.62093], [4.105425, 0.939923, 8.656563], [6.15923, 2.721309, 7.629236], [2.053372, -0.04607, 7.032953], [4.11149, 1.759342, 5.726441], [6.08513, 3.682333, 16.647505], [-0.017759, 5.469621, 17.247692], [6.139182, 7.263176, 18.285269], [6.13634, 4.566829, 19.26165], [-0.019312, 6.374911, 20.106175], [-0.020204, 3.630488, 21.066175], [4.117613, 6.45555, 0.972595], [6.170035, 8.266245, 1.819917], [6.169345, 5.566857, 2.793616], [4.115801, 7.344162, 3.824027], [4.117305, 4.579017, 4.419327], [6.142036, 6.467428, 15.31852], [-0.002603, 8.24194, 13.997366], [4.101327, 5.543763, 13.368142], [6.15567, 7.288697, 12.361102], [6.154134, 4.602818, 11.385643], [4.104579, 6.409296, 10.503726], [6.163113, 8.218851, 9.632111], [6.159691, 5.530846, 8.660834], [0.001994, 7.309901, 7.642574], [4.105431, 4.549159, 7.032493], [6.163643, 6.354099, 5.731127], [-0.017577, 8.214337, 16.645401], [2.067631, 0.888993, 17.333939], [-0.018334, 2.708785, 18.325378], [-0.019143, -0.026762, 19.252953], [2.032503, 1.788727, 20.131235], [2.029285, -0.969402, 21.047847], [6.170504, 1.86179, 0.972089], [0.013599, 3.67686, 1.82641], [0.012472, 0.972043, 2.786564], [6.16807, 2.753301, 3.819576], [6.168534, -0.009425, 4.417399], [-0.00961, 1.884481, 15.321564], [2.103745, 3.711483, 13.999432], [6.12098, 0.917979, 13.307137], [-0.001611, 2.732254, 12.327023], [-0.001005, 0.012, 11.391774], [6.157972, 1.824837, 10.488185], [0.000583, 3.637484, 9.618953], [0.001125, 0.941063, 8.657433], [2.05409, 2.721089, 7.628513], [6.158514, -0.046348, 7.033897], [0.006287, 1.760604, 5.725409], [2.088544, 3.683022, 16.649152], [4.087282, 5.516531, 17.271548], [2.034243, 7.26316, 18.285752], [2.034749, 4.566625, 19.261604], [4.085519, 6.372432, 20.116715], [4.084405, 3.627447, 21.063659], [0.014512, 6.455499, 0.972791], [2.065724, 8.265572, 1.81831], [2.065439, 5.567204, 2.796074], [0.010921, 7.344777, 3.822229], [0.01085, 4.579563, 4.41648], [2.04699, 6.466785, 15.318629], [4.102633, 8.284585, 14.007396], [-0.003403, 5.496346, 13.393602], [2.050391, 7.288813, 12.360812], [2.053757, 4.602651, 11.38596], [4.9e-05, 6.408583, 10.51765], [2.046719, 8.21885, 9.631696], [2.051354, 5.531258, 8.660621], [4.106115, 7.310404, 7.642003], [0.000726, 4.548234, 7.028671], [2.057983, 6.3528, 5.731361]]}, "relaxed_by_dft_angstrom": {"symbols": ["Ag", "Ag", "Ag", "Ag", "Ag", "Ag", "Ag", "Ag", "Ag", "Ag", "Ag", "Ag", "Ag", "Ag", "Ag", "Ag", "Ag", "Ag", "Ag", "Ag", "Ag", "Ag", "Ag", "Ag", "Ag", "Ag", "Ag", "Ag", "Ag", "Ag", "Ag", "Ag", "Ag", "Ag", "Ag", "Ag", "Ag", "Ag", "Ag", "Ag", "Ag", "Ag", "Ag", "Ag", "Ag", "Ag", "Ag", "Ag", "Ag", "Ag", "Ag", "Ag", "Ag", "Ag", "Ag", "Tl", "Ag", "Ag", "Ag", "Ag", "Ag", "Ag", "Ag", "Ag", "Ag", "Ag", "Ag", "Ag", "Ag", "Ag", "Ag", "Ag", "Ag", "Ag", "Ag", "Ag", "Ag", "Ag", "Ag", "Ag", "Ag", "Ag", "Ag", "Ag", "Ag", "Ag", "Ag", "Ag"], "cell": [[8.2096, 0.0, 0.0], [0.0, 9.178612, 0.0], [-2.086607, -0.99435, 21.018016]], "positions": [[4.0862, 8.25368, 16.631766], [6.109469, 0.88236, 17.332948], [4.08664, 2.685894, 18.307277], [4.085715, -0.039029, 19.268316], [6.137171, 1.787343, 20.129963], [6.140396, -0.969693, 21.04727], [2.065642, 1.863789, 0.975176], [4.117338, 3.678639, 1.828943], [4.116877, 0.977275, 2.789915], [2.06422, 2.764534, 3.83022], [2.063991, -0.002175, 4.418476], [4.094293, 1.847654, 15.318805], [6.118023, 3.699107, 14.004849], [2.080816, 0.911972, 13.303106], [4.102565, 2.713278, 12.339634], [4.103143, 0.001409, 11.372114], [2.051692, 1.826334, 10.485537], [4.104784, 3.634482, 9.624119], [4.104669, 0.944134, 8.648859], [6.159502, 2.72853, 7.618961], [2.050771, -0.042334, 7.028982], [4.110959, 1.779882, 5.725727], [6.106013, 3.669901, 16.644426], [-0.018535, 5.465354, 17.245264], [6.137974, 7.259814, 18.281482], [6.133225, 4.562774, 19.259942], [-0.019276, 6.371914, 20.104407], [-0.020407, 3.631501, 21.070758], [4.116947, 6.45525, 0.973834], [6.171169, 8.268095, 1.818252], [6.168903, 5.571189, 2.797383], [4.116941, 7.354182, 3.828793], [4.117543, 4.587157, 4.423454], [6.144685, 6.456267, 15.31936], [-0.000375, 8.236841, 14.000946], [4.101958, 5.529371, 13.384663], [6.154626, 7.286399, 12.364499], [6.152918, 4.601409, 11.38721], [4.104536, 6.407578, 10.506896], [6.163127, 8.219196, 9.635388], [6.160195, 5.531329, 8.65916], [0.000459, 7.316556, 7.639784], [4.104084, 4.55386, 7.030336], [6.163108, 6.371313, 5.731303], [-0.017548, 8.210374, 16.643306], [2.063883, 0.882629, 17.333269], [-0.019289, 2.71383, 18.336147], [-0.018693, -0.026682, 19.253689], [2.033013, 1.787749, 20.130423], [2.028959, -0.970908, 21.046447], [6.170857, 1.863711, 0.977553], [0.014211, 3.677798, 1.826666], [0.013401, 0.978229, 2.791291], [6.168889, 2.76386, 3.829013], [6.169542, -0.00033, 4.418453], [-0.010954, 1.830646, 15.321431], [2.08724, 3.698021, 14.005907], [6.124614, 0.911789, 13.302428], [-0.001147, 2.738561, 12.318239], [-0.000851, 0.014401, 11.389957], [6.156703, 1.826196, 10.485164], [0.000237, 3.639033, 9.61556], [0.000461, 0.941926, 8.654246], [2.052274, 2.728355, 7.618792], [6.15933, -0.042185, 7.029481], [0.008114, 1.777627, 5.725957], [2.068377, 3.670462, 16.645532], [4.087895, 5.500719, 17.251818], [2.034582, 7.258683, 18.280807], [2.037768, 4.563276, 19.260114], [4.085552, 6.370547, 20.111706], [4.084657, 3.625784, 21.063046], [0.014732, 6.455262, 0.974054], [2.065026, 8.266522, 1.817357], [2.065534, 5.571096, 2.801311], [0.011447, 7.354745, 3.830192], [0.011202, 4.587276, 4.41839], [2.043695, 6.454487, 15.319518], [4.102678, 8.282804, 14.010839], [-0.002175, 5.491149, 13.396616], [2.051333, 7.286894, 12.364301], [2.054487, 4.601131, 11.387742], [-0.001202, 6.407608, 10.516331], [2.046557, 8.219185, 9.634645], [2.050441, 5.531221, 8.660914], [4.105831, 7.31713, 7.638419], [0.002178, 4.555589, 7.02358], [2.059704, 6.370773, 5.730687]]}}, {"cell": "Σ5(210) tilt boundary with one Tl", "site": "in place of one Ag, 0.4 Å from site 2, 15 neighbours at 2.85–3.81 Å and the next at 4.12", "energy_from_the_grain_eV": -0.294, "k_mesh": [4, 4, 2], "energy_eV": -672995.801910104, "stress_GPa": [[0.8915, 0.0133, -0.036], [0.0133, 0.6186, 0.1285], [-0.036, 0.1285, -0.4099]], "total_site_moment_bohr_magnetons": 0.0, "start_made_by": "relaxation in the learned potential PET-OMat", "start_angstrom": {"symbols": ["Ag", "Ag", "Ag", "Ag", "Ag", "Ag", "Ag", "Ag", "Ag", "Tl", "Ag", "Ag", "Ag", "Ag", "Ag", "Ag", "Ag", "Ag", "Ag", "Ag", "Ag", "Ag", "Ag", "Ag", "Ag", "Ag", "Ag", "Ag", "Ag", "Ag", "Ag", "Ag", "Ag", "Ag", "Ag", "Ag", "Ag", "Ag", "Ag", "Ag", "Ag", "Ag", "Ag", "Ag", "Ag", "Ag", "Ag", "Ag", "Ag", "Ag", "Ag", "Ag", "Ag", "Ag", "Ag", "Ag", "Ag", "Ag", "Ag", "Ag", "Ag", "Ag", "Ag", "Ag", "Ag", "Ag", "Ag", "Ag", "Ag", "Ag", "Ag", "Ag", "Ag", "Ag", "Ag", "Ag", "Ag", "Ag", "Ag", "Ag", "Ag", "Ag", "Ag", "Ag", "Ag", "Ag", "Ag", "Ag"], "cell": [[8.2096, 0.0, 0.0], [0.0, 9.178612, 0.0], [-2.086607, -0.99435, 21.018016]], "positions": [[4.088773, 8.317883, 16.629409], [6.143582, 0.965055, 17.239443], [4.088268, 2.746152, 18.249912], [4.087464, 0.055516, 19.230023], [6.139906, 1.872497, 20.083698], [6.139996, -0.870043, 21.015719], [2.066634, 1.963218, 0.934762], [4.139849, 3.778184, 1.788961], [4.11834, 1.051902, 2.766472], [2.063331, 2.914168, 4.193604], [2.065218, 0.012448, 4.427815], [4.095046, 1.879459, 15.316283], [6.152454, 3.615707, 13.99828], [2.04758, 0.845194, 13.419397], [4.100091, 2.620446, 12.376281], [4.102072, -0.084275, 11.416564], [2.050689, 1.722216, 10.543844], [4.101184, 3.534866, 9.639574], [4.104788, 0.819427, 8.705024], [6.15763, 2.613884, 7.719218], [2.051479, -0.16418, 7.055533], [4.198594, 1.620695, 5.82754], [6.139079, 3.725209, 16.615066], [-0.016085, 5.553048, 17.232972], [6.140472, 7.342907, 18.259549], [6.147564, 4.643607, 19.212864], [-0.01754, 6.465094, 20.076291], [-0.018834, 3.709166, 21.021394], [4.104669, 6.548267, 0.920569], [6.171316, 8.373702, 1.776599], [6.170567, 5.684346, 2.683358], [4.12442, 7.451376, 3.767869], [4.234677, 4.755529, 4.39808], [6.144491, 6.466508, 15.317827], [-0.005736, 8.200274, 14.009035], [4.099295, 5.434736, 13.409064], [6.152743, 7.202666, 12.383321], [6.154501, 4.511431, 11.394706], [4.101959, 6.309686, 10.528737], [6.155564, 8.110949, 9.660742], [6.156365, 5.424735, 8.660014], [0.007736, 7.187226, 7.669764], [4.102155, 4.413618, 7.012014], [6.163752, 6.392033, 5.748591], [-0.016392, 8.313399, 16.622744], [2.034703, 0.964988, 17.239071], [-0.016557, 2.752874, 18.255327], [-0.017784, 0.054993, 19.218278], [2.033606, 1.872158, 20.083171], [2.032194, -0.869784, 21.015926], [6.172068, 1.961809, 0.9454], [-0.005462, 3.778418, 1.789739], [0.013214, 1.051445, 2.767197], [6.170238, 2.808948, 3.828625], [6.168678, 0.041044, 4.4182], [-0.00947, 1.880996, 15.315916], [2.047962, 3.614063, 14.000878], [6.151711, 0.846747, 13.420715], [-0.003011, 2.620371, 12.375861], [-0.001972, -0.083788, 11.414076], [6.154756, 1.722446, 10.550175], [0.001119, 3.53554, 9.640618], [-0.001222, 0.820563, 8.704681], [2.05307, 2.594562, 7.690418], [6.157893, -0.170698, 7.058351], [-0.082526, 1.620704, 5.82968], [2.037126, 3.72577, 16.616986], [4.088792, 5.554389, 17.241243], [2.036214, 7.343349, 18.259551], [2.027407, 4.643559, 19.212738], [4.087102, 6.461161, 20.080067], [4.08635, 3.715966, 20.979277], [0.030048, 6.548456, 0.920657], [2.067071, 8.372741, 1.786945], [2.066287, 5.670025, 2.773783], [0.00428, 7.452889, 3.766197], [-0.105518, 4.758532, 4.398347], [2.044177, 6.467468, 15.318938], [4.100491, 8.199347, 14.013811], [-0.004937, 5.435271, 13.411756], [2.049066, 7.203729, 12.384432], [2.049819, 4.510797, 11.396593], [-0.000242, 6.310123, 10.529745], [2.051588, 8.111204, 9.65921], [2.05182, 5.418352, 8.658453], [4.098327, 7.188274, 7.668472], [0.001154, 4.412107, 7.012172], [2.058889, 6.349454, 5.719641]]}, "relaxed_by_dft_angstrom": {"symbols": ["Ag", "Ag", "Ag", "Ag", "Ag", "Ag", "Ag", "Ag", "Ag", "Tl", "Ag", "Ag", "Ag", "Ag", "Ag", "Ag", "Ag", "Ag", "Ag", "Ag", "Ag", "Ag", "Ag", "Ag", "Ag", "Ag", "Ag", "Ag", "Ag", "Ag", "Ag", "Ag", "Ag", "Ag", "Ag", "Ag", "Ag", "Ag", "Ag", "Ag", "Ag", "Ag", "Ag", "Ag", "Ag", "Ag", "Ag", "Ag", "Ag", "Ag", "Ag", "Ag", "Ag", "Ag", "Ag", "Ag", "Ag", "Ag", "Ag", "Ag", "Ag", "Ag", "Ag", "Ag", "Ag", "Ag", "Ag", "Ag", "Ag", "Ag", "Ag", "Ag", "Ag", "Ag", "Ag", "Ag", "Ag", "Ag", "Ag", "Ag", "Ag", "Ag", "Ag", "Ag", "Ag", "Ag", "Ag", "Ag"], "cell": [[8.2096, 0.0, 0.0], [0.0, 9.178612, 0.0], [-2.086607, -0.99435, 21.018016]], "positions": [[4.087738, 8.317761, 16.62491], [6.141877, 0.961778, 17.23182], [4.087899, 2.7496, 18.246192], [4.08706, 0.058115, 19.229174], [6.140085, 1.872521, 20.080247], [6.141221, -0.871456, 21.011777], [2.067769, 1.961562, 0.93337], [4.132161, 3.775567, 1.791513], [4.116518, 1.054017, 2.759958], [2.062286, 2.907216, 4.183868], [2.064944, 0.016552, 4.425991], [4.094359, 1.870098, 15.318116], [6.154926, 3.602739, 14.000975], [2.048121, 0.832915, 13.432972], [4.100055, 2.614833, 12.378749], [4.10103, -0.085657, 11.417455], [2.050115, 1.720302, 10.547948], [4.101754, 3.535379, 9.643681], [4.105101, 0.81983, 8.70345], [6.157037, 2.621183, 7.720753], [2.051679, -0.153112, 7.047353], [4.199662, 1.637336, 5.832459], [6.141604, 3.723189, 16.61261], [-0.0154, 5.551019, 17.22692], [6.140125, 7.342631, 18.253048], [6.14632, 4.643082, 19.215448], [-0.018476, 6.464461, 20.074264], [-0.018987, 3.707957, 21.025855], [4.106375, 6.548067, 0.923483], [6.171471, 8.370993, 1.777326], [6.170218, 5.677861, 2.695329], [4.127688, 7.459948, 3.775911], [4.213573, 4.760483, 4.40018], [6.145406, 6.453883, 15.317268], [-0.004491, 8.187035, 14.012898], [4.100825, 5.420916, 13.41414], [6.153544, 7.197853, 12.384389], [6.154786, 4.508654, 11.393538], [4.100021, 6.309859, 10.53213], [6.155983, 8.11304, 9.66091], [6.15628, 5.428496, 8.655272], [0.008086, 7.195782, 7.667958], [4.098383, 4.420174, 7.010348], [6.164609, 6.395454, 5.741937], [-0.015878, 8.317006, 16.620013], [2.035869, 0.962528, 17.232547], [-0.017277, 2.751922, 18.252237], [-0.017307, 0.055189, 19.219129], [2.033632, 1.873044, 20.080138], [2.031459, -0.870902, 21.012072], [6.171453, 1.964216, 0.949083], [0.002433, 3.776099, 1.792821], [0.014887, 1.05378, 2.759239], [6.169901, 2.826531, 3.825801], [6.169207, 0.061563, 4.412233], [-0.009555, 1.866031, 15.315762], [2.047906, 3.603232, 14.003046], [6.153021, 0.834173, 13.432439], [-0.001711, 2.61368, 12.378339], [-0.001724, -0.085287, 11.41622], [6.154962, 1.721432, 10.554443], [-5e-05, 3.535708, 9.642991], [-0.001958, 0.820811, 8.705018], [2.052299, 2.601549, 7.699976], [6.158031, -0.167186, 7.047621], [-0.082836, 1.64146, 5.833886], [2.034897, 3.723592, 16.613445], [4.088385, 5.547867, 17.230086], [2.035173, 7.341474, 18.253927], [2.027466, 4.642263, 19.215615], [4.086719, 6.462361, 20.077653], [4.086338, 3.715096, 20.98987], [0.027853, 6.548376, 0.924656], [2.067632, 8.372687, 1.78701], [2.065717, 5.678348, 2.771941], [0.001751, 7.461056, 3.775269], [-0.085948, 4.762254, 4.401378], [2.044255, 6.452074, 15.315462], [4.101698, 8.185669, 14.015516], [-0.003431, 5.422566, 13.416548], [2.049206, 7.19882, 12.38381], [2.049571, 4.507755, 11.396164], [0.000526, 6.309951, 10.532596], [2.050988, 8.113149, 9.65821], [2.051578, 5.418, 8.656912], [4.097729, 7.195952, 7.665741], [0.004174, 4.420361, 7.010876], [2.057849, 6.385124, 5.718211]]}}, {"cell": "Σ5(210) tilt boundary with one Tl", "site": "in place of one Ag, 0.1 Å from site 1, with like sites only 2.62 Å apart, 10 neighbours at 2.65–3.18 Å and the next at 3.95", "energy_from_the_grain_eV": -0.245, "k_mesh": [4, 4, 2], "energy_eV": -672995.7471260433, "stress_GPa": [[0.9345, 0.0159, -0.0291], [0.0159, 0.6746, 0.0452], [-0.0291, 0.0452, -0.5761]], "total_site_moment_bohr_magnetons": 0.0, "start_made_by": "relaxation in the learned potential PET-OMat", "start_angstrom": {"symbols": ["Ag", "Ag", "Ag", "Ag", "Ag", "Ag", "Ag", "Ag", "Ag", "Ag", "Ag", "Ag", "Ag", "Ag", "Ag", "Ag", "Ag", "Ag", "Ag", "Ag", "Ag", "Ag", "Ag", "Ag", "Ag", "Ag", "Ag", "Ag", "Ag", "Ag", "Ag", "Ag", "Ag", "Ag", "Ag", "Ag", "Ag", "Ag", "Ag", "Ag", "Ag", "Ag", "Ag", "Ag", "Ag", "Ag", "Ag", "Ag", "Ag", "Ag", "Ag", "Ag", "Ag", "Ag", "Ag", "Ag", "Ag", "Ag", "Ag", "Ag", "Ag", "Ag", "Ag", "Ag", "Ag", "Ag", "Ag", "Ag", "Ag", "Ag", "Ag", "Ag", "Ag", "Ag", "Ag", "Ag", "Ag", "Ag", "Tl", "Ag", "Ag", "Ag", "Ag", "Ag", "Ag", "Ag", "Ag", "Ag"], "cell": [[8.2096, 0.0, 0.0], [0.0, 9.178612, 0.0], [-2.086607, -0.99435, 21.018016]], "positions": [[4.089915, 8.156901, 16.735706], [6.137161, 0.850424, 17.24007], [4.089331, 2.625735, 18.277208], [4.088045, -0.062691, 19.283648], [6.141697, 1.74147, 20.106517], [6.142769, -1.005019, 21.057611], [2.068314, 1.826603, 0.964385], [4.119633, 3.642846, 1.816393], [4.118422, 0.943281, 2.78874], [2.065585, 2.725793, 3.809016], [2.066306, -0.037788, 4.419535], [4.093102, 2.015576, 15.32727], [6.165393, 3.760488, 14.014934], [1.987076, 1.032318, 13.346107], [4.099258, 2.769092, 12.364024], [4.101196, 0.071283, 11.365979], [2.046511, 1.874116, 10.496385], [4.101757, 3.673773, 9.630048], [4.103143, 0.983031, 8.65017], [6.158451, 2.756247, 7.626678], [2.047913, -0.01225, 7.034203], [4.109092, 1.767378, 5.724206], [6.16108, 3.613392, 16.641414], [-0.014819, 5.43419, 17.293272], [6.161123, 7.218333, 18.309689], [6.140782, 4.509494, 19.253849], [-0.016774, 6.326743, 20.12886], [-0.016963, 3.57801, 21.043872], [4.123808, 6.413928, 0.962739], [6.17277, 8.231479, 1.816683], [6.171702, 5.529251, 2.782067], [4.118336, 7.314652, 3.808225], [4.116909, 4.553023, 4.413688], [6.199387, 6.406759, 15.371689], [-0.005229, 8.333333, 14.017135], [4.098158, 5.543285, 13.381272], [6.17348, 7.336092, 12.348242], [6.149905, 4.651076, 11.390636], [4.101695, 6.454954, 10.505028], [6.156313, 8.26438, 9.62907], [6.152587, 5.566921, 8.657097], [-0.001708, 7.34387, 7.632151], [4.103199, 4.577347, 7.030315], [6.162586, 6.35508, 5.722534], [-0.015471, 8.205494, 16.642654], [2.043464, 0.849963, 17.240992], [-0.014885, 2.621359, 18.286335], [-0.01609, -0.071999, 19.253645], [2.03444, 1.742022, 20.108504], [2.031644, -1.006154, 21.057117], [6.172653, 1.831019, 0.974564], [0.015891, 3.642569, 1.814226], [0.015698, 0.943952, 2.789304], [6.169652, 2.726922, 3.813949], [6.170843, -0.037546, 4.414062], [-0.010294, 1.888648, 15.326654], [2.031636, 3.761022, 14.014792], [6.211181, 1.032946, 13.343632], [-0.004743, 2.797405, 12.338338], [-0.003619, 0.061121, 11.390719], [6.15606, 1.874589, 10.49609], [-0.002918, 3.678566, 9.620967], [-0.002651, 0.978501, 8.659564], [2.049619, 2.756426, 7.628574], [6.157345, -0.010995, 7.030031], [0.006223, 1.765834, 5.723974], [2.01864, 3.612914, 16.641401], [4.090336, 5.407849, 17.268879], [2.017252, 7.218376, 18.308951], [2.037513, 4.510117, 19.254238], [4.088553, 6.333784, 20.105055], [4.087391, 3.579978, 21.039715], [0.012946, 6.413996, 0.962662], [2.067853, 8.229942, 1.826027], [2.067182, 5.530212, 2.780244], [0.012234, 7.314358, 3.808244], [0.015091, 4.552144, 4.410796], [1.987889, 6.408425, 15.371761], [4.101596, 8.391221, 14.088035], [-0.00718, 5.578139, 13.375552], [2.026784, 7.336103, 12.349794], [2.051143, 4.651059, 11.390822], [-0.003358, 6.451911, 10.492796], [2.047485, 8.262876, 9.631222], [2.052721, 5.567151, 8.657084], [4.10443, 7.345383, 7.630535], [-0.001192, 4.582, 7.02618], [2.058831, 6.357502, 5.722821]]}, "relaxed_by_dft_angstrom": {"symbols": ["Ag", "Ag", "Ag", "Ag", "Ag", "Ag", "Ag", "Ag", "Ag", "Ag", "Ag", "Ag", "Ag", "Ag", "Ag", "Ag", "Ag", "Ag", "Ag", "Ag", "Ag", "Ag", "Ag", "Ag", "Ag", "Ag", "Ag", "Ag", "Ag", "Ag", "Ag", "Ag", "Ag", "Ag", "Ag", "Ag", "Ag", "Ag", "Ag", "Ag", "Ag", "Ag", "Ag", "Ag", "Ag", "Ag", "Ag", "Ag", "Ag", "Ag", "Ag", "Ag", "Ag", "Ag", "Ag", "Ag", "Ag", "Ag", "Ag", "Ag", "Ag", "Ag", "Ag", "Ag", "Ag", "Ag", "Ag", "Ag", "Ag", "Ag", "Ag", "Ag", "Ag", "Ag", "Ag", "Ag", "Ag", "Ag", "Tl", "Ag", "Ag", "Ag", "Ag", "Ag", "Ag", "Ag", "Ag", "Ag"], "cell": [[8.2096, 0.0, 0.0], [0.0, 9.178612, 0.0], [-2.086607, -0.99435, 21.018016]], "positions": [[4.088375, 8.151819, 16.740187], [6.134086, 0.843813, 17.239665], [4.088929, 2.625255, 18.277451], [4.087154, -0.063738, 19.286961], [6.140122, 1.73928, 20.107928], [6.142471, -1.004838, 21.059629], [2.068117, 1.827539, 0.968401], [4.120274, 3.643922, 1.816813], [4.118523, 0.946042, 2.793912], [2.065851, 2.731126, 3.817385], [2.066466, -0.035637, 4.420671], [4.091894, 2.005311, 15.326627], [6.16108, 3.751099, 14.018418], [1.985549, 1.025598, 13.341078], [4.099766, 2.763287, 12.364471], [4.101225, 0.070681, 11.359953], [2.05006, 1.873334, 10.491385], [4.101417, 3.677266, 9.631162], [4.102965, 0.989365, 8.644878], [6.156915, 2.76581, 7.616245], [2.051256, -0.003874, 7.028805], [4.11285, 1.782446, 5.722372], [6.160784, 3.60907, 16.640727], [-0.014683, 5.42862, 17.289777], [6.159972, 7.213236, 18.312357], [6.139088, 4.507349, 19.257172], [-0.016744, 6.32498, 20.130249], [-0.017407, 3.577888, 21.046252], [4.12504, 6.415097, 0.969319], [6.171947, 8.233512, 1.818253], [6.172058, 5.532313, 2.789892], [4.119352, 7.321741, 3.817287], [4.116812, 4.555669, 4.417177], [6.206906, 6.384137, 15.367685], [-0.004136, 8.326824, 14.020837], [4.10078, 5.538686, 13.374732], [6.175838, 7.337304, 12.344647], [6.148579, 4.64974, 11.389757], [4.101885, 6.457969, 10.50508], [6.157558, 8.265391, 9.628719], [6.150784, 5.571215, 8.655009], [-0.001754, 7.355025, 7.615219], [4.103404, 4.586089, 7.026767], [6.159968, 6.372903, 5.723807], [-0.015294, 8.198319, 16.643468], [2.04363, 0.843536, 17.239409], [-0.016402, 2.616998, 18.285868], [-0.016747, -0.075689, 19.255807], [2.034891, 1.740111, 20.107571], [2.03148, -1.004209, 21.058723], [6.172879, 1.830813, 0.979877], [0.01576, 3.643673, 1.815545], [0.015701, 0.946104, 2.794587], [6.170181, 2.732572, 3.822094], [6.170849, -0.035305, 4.418362], [-0.010563, 1.869353, 15.32948], [2.038625, 3.754427, 14.01859], [6.214355, 1.024759, 13.338313], [-0.003896, 2.798812, 12.339034], [-0.004054, 0.060056, 11.38576], [6.153219, 1.874047, 10.491562], [-0.002289, 3.675485, 9.621442], [-0.002404, 0.982091, 8.652222], [2.050418, 2.76605, 7.614308], [6.154566, -0.002805, 7.027398], [0.005469, 1.779798, 5.720869], [2.019355, 3.608362, 16.640653], [4.088782, 5.402259, 17.260591], [2.016725, 7.21409, 18.313625], [2.036761, 4.507941, 19.257354], [4.087582, 6.3319, 20.106997], [4.087011, 3.579482, 21.042917], [0.011427, 6.415024, 0.968685], [2.068226, 8.231406, 1.824827], [2.067033, 5.533813, 2.785981], [0.012241, 7.320981, 3.819922], [0.016472, 4.55333, 4.416332], [1.980228, 6.386863, 15.368215], [4.101253, 8.386815, 14.095813], [-0.005835, 5.570312, 13.375615], [2.025343, 7.337225, 12.34481], [2.05276, 4.650289, 11.388849], [-0.003831, 6.448865, 10.4871], [2.04705, 8.264672, 9.629419], [2.054022, 5.57165, 8.653555], [4.104123, 7.353205, 7.62389], [-0.002946, 4.591537, 7.025233], [2.062686, 6.372625, 5.724074]]}}, {"cell": "clean Σ9(221) tilt boundary", "dft_version": "0.2.0", "k_mesh": [4, 4, 2], "energy_eV": -729973.9654584253, "stress_GPa": [[0.9094, 0.0, -0.0], [0.0, -0.1898, 0.0012], [-0.0, 0.0012, -0.1653]], "total_site_moment_bohr_magnetons": 0.0, "start_made_by": "relaxation in the learned potential PET-OMat", "start_angstrom": {"symbols": ["Ag", "Ag", "Ag", "Ag", "Ag", "Ag", "Ag", "Ag", "Ag", "Ag", "Ag", "Ag", "Ag", "Ag", "Ag", "Ag", "Ag", "Ag", "Ag", "Ag", "Ag", "Ag", "Ag", "Ag", "Ag", "Ag", "Ag", "Ag", "Ag", "Ag", "Ag", "Ag", "Ag", "Ag", "Ag", "Ag", "Ag", "Ag", "Ag", "Ag", "Ag", "Ag", "Ag", "Ag", "Ag", "Ag", "Ag", "Ag", "Ag", "Ag", "Ag", "Ag", "Ag", "Ag", "Ag", "Ag", "Ag", "Ag", "Ag", "Ag", "Ag", "Ag", "Ag", "Ag", "Ag", "Ag", "Ag", "Ag", "Ag", "Ag", "Ag", "Ag", "Ag", "Ag", "Ag", "Ag", "Ag", "Ag", "Ag", "Ag", "Ag", "Ag", "Ag", "Ag", "Ag", "Ag", "Ag", "Ag", "Ag", "Ag", "Ag", "Ag", "Ag", "Ag", "Ag", "Ag"], "cell": [[8.707596, 0.0, -0.0], [-0.0, 8.707596, -0.0], [0.0, -0.87076, 22.539511]], "positions": [[0.721107, 5.164327, 16.982692], [2.172373, 0.85327, 18.207372], [0.721107, 3.188183, 18.85959], [2.172373, 5.669962, 19.395938], [0.721107, -0.659623, 20.12996], [2.172373, 1.745143, 20.911504], [0.721107, 4.210205, 21.51801], [2.172373, 6.636723, 22.15543], [0.721107, 1.18628, 0.41057], [2.172373, 3.612797, 1.04799], [0.721107, 6.07786, 1.654497], [2.172373, 8.482626, 2.43604], [0.721107, 2.153041, 3.170062], [2.172373, 4.634819, 3.706411], [0.721107, 6.969732, 4.358628], [2.172373, 2.658675, 5.583309], [2.172373, 7.520952, 16.382705], [0.721107, 1.277627, 15.784224], [2.172373, 3.648886, 15.05628], [0.721107, 6.07953, 14.312937], [2.172373, -0.187838, 13.683051], [0.721107, 2.218915, 13.018023], [2.172373, 4.634779, 12.289835], [0.721107, 7.057175, 11.613167], [2.172373, 0.765828, 10.952833], [0.721107, 3.188224, 10.276165], [2.172373, 5.604088, 9.547977], [0.721107, 8.010841, 8.882949], [2.172373, 1.743473, 8.253064], [0.721107, 4.174116, 7.50972], [2.172373, 6.545376, 6.781776], [0.721107, 0.302051, 6.183296], [3.623639, 5.164327, 16.982692], [5.074905, 0.85327, 18.207372], [3.623639, 3.188183, 18.85959], [5.074905, 5.669962, 19.395938], [3.623639, -0.659623, 20.12996], [5.074905, 1.745143, 20.911504], [3.623639, 4.210205, 21.51801], [5.074905, 6.636723, 22.15543], [3.623639, 1.18628, 0.41057], [5.074905, 3.612797, 1.04799], [3.623639, 6.07786, 1.654497], [5.074905, 8.482626, 2.43604], [3.623639, 2.153041, 3.170062], [5.074905, 4.634819, 3.706411], [3.623639, 6.969732, 4.358628], [5.074905, 2.658675, 5.583309], [5.074905, 7.520952, 16.382705], [3.623639, 1.277627, 15.784224], [5.074905, 3.648886, 15.05628], [3.623639, 6.07953, 14.312937], [5.074905, -0.187838, 13.683051], [3.623639, 2.218915, 13.018023], [5.074905, 4.634779, 12.289835], [3.623639, 7.057175, 11.613167], [5.074905, 0.765828, 10.952833], [3.623639, 3.188224, 10.276165], [5.074905, 5.604088, 9.547977], [3.623639, 8.010841, 8.882949], [5.074905, 1.743473, 8.253064], [3.623639, 4.174116, 7.50972], [5.074905, 6.545376, 6.781776], [3.623639, 0.302051, 6.183296], [6.526171, 5.164327, 16.982692], [7.977437, 0.85327, 18.207372], [6.526171, 3.188183, 18.85959], [7.977437, 5.669962, 19.395938], [6.526171, -0.659623, 20.12996], [7.977437, 1.745143, 20.911504], [6.526171, 4.210205, 21.51801], [7.977437, 6.636723, 22.15543], [6.526171, 1.18628, 0.41057], [7.977437, 3.612797, 1.04799], [6.526171, 6.07786, 1.654497], [7.977437, 8.482626, 2.43604], [6.526171, 2.153041, 3.170062], [7.977437, 4.634819, 3.706411], [6.526171, 6.969732, 4.358628], [7.977437, 2.658675, 5.583309], [7.977437, 7.520952, 16.382705], [6.526171, 1.277627, 15.784224], [7.977437, 3.648886, 15.05628], [6.526171, 6.07953, 14.312937], [7.977437, -0.187838, 13.683051], [6.526171, 2.218915, 13.018023], [7.977437, 4.634779, 12.289835], [6.526171, 7.057175, 11.613167], [7.977437, 0.765828, 10.952833], [6.526171, 3.188224, 10.276165], [7.977437, 5.604088, 9.547977], [6.526171, 8.010841, 8.882949], [7.977437, 1.743473, 8.253064], [6.526171, 4.174116, 7.50972], [7.977437, 6.545376, 6.781776], [6.526171, 0.302051, 6.183296]]}, "relaxed_by_dft_angstrom": {"symbols": ["Ag", "Ag", "Ag", "Ag", "Ag", "Ag", "Ag", "Ag", "Ag", "Ag", "Ag", "Ag", "Ag", "Ag", "Ag", "Ag", "Ag", "Ag", "Ag", "Ag", "Ag", "Ag", "Ag", "Ag", "Ag", "Ag", "Ag", "Ag", "Ag", "Ag", "Ag", "Ag", "Ag", "Ag", "Ag", "Ag", "Ag", "Ag", "Ag", "Ag", "Ag", "Ag", "Ag", "Ag", "Ag", "Ag", "Ag", "Ag", "Ag", "Ag", "Ag", "Ag", "Ag", "Ag", "Ag", "Ag", "Ag", "Ag", "Ag", "Ag", "Ag", "Ag", "Ag", "Ag", "Ag", "Ag", "Ag", "Ag", "Ag", "Ag", "Ag", "Ag", "Ag", "Ag", "Ag", "Ag", "Ag", "Ag", "Ag", "Ag", "Ag", "Ag", "Ag", "Ag", "Ag", "Ag", "Ag", "Ag", "Ag", "Ag", "Ag", "Ag", "Ag", "Ag", "Ag", "Ag"], "cell": [[8.707596, 0.0, 0.0], [0.0, 8.707596, 0.0], [0.0, -0.87076, 22.539511]], "positions": [[0.721107, 5.164327, 16.982692], [2.172373, 0.85327, 18.207372], [0.721107, 3.188183, 18.85959], [2.172373, 5.669962, 19.395938], [0.721107, -0.659623, 20.12996], [2.172373, 1.745143, 20.911504], [0.721107, 4.210205, 21.51801], [2.172373, 6.636723, 22.15543], [0.721107, 1.18628, 0.41057], [2.172373, 3.612797, 1.04799], [0.721107, 6.07786, 1.654497], [2.172373, 8.482626, 2.43604], [0.721107, 2.153041, 3.170062], [2.172373, 4.634819, 3.706411], [0.721107, 6.969732, 4.358628], [2.172373, 2.658675, 5.583309], [2.172373, 7.520952, 16.382705], [0.721107, 1.277627, 15.784224], [2.172373, 3.648886, 15.05628], [0.721107, 6.07953, 14.312937], [2.172373, -0.187838, 13.683051], [0.721107, 2.218915, 13.018023], [2.172373, 4.634779, 12.289835], [0.721107, 7.057175, 11.613167], [2.172373, 0.765828, 10.952833], [0.721107, 3.188224, 10.276165], [2.172373, 5.604088, 9.547977], [0.721107, 8.010841, 8.882949], [2.172373, 1.743473, 8.253064], [0.721107, 4.174116, 7.50972], [2.172373, 6.545376, 6.781776], [0.721107, 0.302051, 6.183296], [3.623639, 5.164327, 16.982692], [5.074905, 0.85327, 18.207372], [3.623639, 3.188183, 18.85959], [5.074905, 5.669962, 19.395938], [3.623639, -0.659623, 20.12996], [5.074905, 1.745143, 20.911504], [3.623639, 4.210205, 21.51801], [5.074905, 6.636723, 22.15543], [3.623639, 1.18628, 0.41057], [5.074905, 3.612797, 1.04799], [3.623639, 6.07786, 1.654497], [5.074905, 8.482626, 2.43604], [3.623639, 2.153041, 3.170062], [5.074905, 4.634819, 3.706411], [3.623639, 6.969732, 4.358628], [5.074905, 2.658675, 5.583309], [5.074905, 7.520952, 16.382705], [3.623639, 1.277627, 15.784224], [5.074905, 3.648886, 15.05628], [3.623639, 6.07953, 14.312937], [5.074905, -0.187838, 13.683051], [3.623639, 2.218915, 13.018023], [5.074905, 4.634779, 12.289835], [3.623639, 7.057175, 11.613167], [5.074905, 0.765828, 10.952833], [3.623639, 3.188224, 10.276165], [5.074905, 5.604088, 9.547977], [3.623639, 8.010841, 8.882949], [5.074905, 1.743473, 8.253064], [3.623639, 4.174116, 7.50972], [5.074905, 6.545376, 6.781776], [3.623639, 0.302051, 6.183296], [6.526171, 5.164327, 16.982692], [7.977437, 0.85327, 18.207372], [6.526171, 3.188183, 18.85959], [7.977437, 5.669962, 19.395938], [6.526171, -0.659623, 20.12996], [7.977437, 1.745143, 20.911504], [6.526171, 4.210205, 21.51801], [7.977437, 6.636723, 22.15543], [6.526171, 1.18628, 0.41057], [7.977437, 3.612797, 1.04799], [6.526171, 6.07786, 1.654497], [7.977437, 8.482626, 2.43604], [6.526171, 2.153041, 3.170062], [7.977437, 4.634819, 3.706411], [6.526171, 6.969732, 4.358628], [7.977437, 2.658675, 5.583309], [7.977437, 7.520952, 16.382705], [6.526171, 1.277627, 15.784224], [7.977437, 3.648886, 15.05628], [6.526171, 6.07953, 14.312937], [7.977437, -0.187838, 13.683051], [6.526171, 2.218915, 13.018023], [7.977437, 4.634779, 12.289835], [6.526171, 7.057175, 11.613167], [7.977437, 0.765828, 10.952833], [6.526171, 3.188224, 10.276165], [7.977437, 5.604088, 9.547977], [6.526171, 8.010841, 8.882949], [7.977437, 1.743473, 8.253064], [6.526171, 4.174116, 7.50972], [7.977437, 6.545376, 6.781776], [6.526171, 0.302051, 6.183296]]}}, {"cell": "Σ9(221) tilt boundary with one Tl", "site": "in place of one Ag, 0.2 Å from site 5, with like sites only 2.90 Å apart, 12 neighbours at 2.90–3.41 Å and the next at 3.90", "energy_from_the_grain_eV": -0.077, "k_mesh": [4, 4, 2], "energy_eV": -733828.3091255097, "stress_GPa": [[0.4988, -0.0, -0.0], [-0.0, -0.5974, -0.0214], [-0.0, -0.0214, -0.5932]], "total_site_moment_bohr_magnetons": 0.0, "start_made_by": "relaxation in the learned potential PET-OMat", "start_angstrom": {"symbols": ["Ag", "Ag", "Ag", "Tl", "Ag", "Ag", "Ag", "Ag", "Ag", "Ag", "Ag", "Ag", "Ag", "Ag", "Ag", "Ag", "Ag", "Ag", "Ag", "Ag", "Ag", "Ag", "Ag", "Ag", "Ag", "Ag", "Ag", "Ag", "Ag", "Ag", "Ag", "Ag", "Ag", "Ag", "Ag", "Ag", "Ag", "Ag", "Ag", "Ag", "Ag", "Ag", "Ag", "Ag", "Ag", "Ag", "Ag", "Ag", "Ag", "Ag", "Ag", "Ag", "Ag", "Ag", "Ag", "Ag", "Ag", "Ag", "Ag", "Ag", "Ag", "Ag", "Ag", "Ag", "Ag", "Ag", "Ag", "Ag", "Ag", "Ag", "Ag", "Ag", "Ag", "Ag", "Ag", "Ag", "Ag", "Ag", "Ag", "Ag", "Ag", "Ag", "Ag", "Ag", "Ag", "Ag", "Ag", "Ag", "Ag", "Ag", "Ag", "Ag", "Ag", "Ag", "Ag", "Ag"], "cell": [[8.707596, 0.0, 0.0], [0.0, 8.707596, 0.0], [0.0, -0.87076, 22.539511]], "positions": [[0.687079, 5.10739, 16.917154], [2.173317, 0.845982, 18.210837], [0.698501, 3.168435, 18.861437], [2.173317, 5.8122, 19.303337], [0.696123, -0.573452, 20.206243], [2.173317, 1.793661, 20.931004], [0.70915, 4.218133, 21.554813], [2.173317, 6.669665, 22.221251], [0.721233, 1.220541, 0.442937], [2.173317, 3.636726, 1.079776], [0.719967, 6.093015, 1.682895], [2.173317, 8.50609, 2.4701], [0.720813, 2.169703, 3.18985], [2.173317, 4.648434, 3.736735], [0.720125, 6.980967, 4.371465], [2.173317, 2.660828, 5.595737], [2.173317, 7.51133, 16.347298], [0.719342, 1.271911, 15.789251], [2.173317, 3.623956, 15.02261], [0.720833, 6.06942, 14.290614], [2.173317, -0.190404, 13.672913], [0.721393, 2.201666, 13.001434], [2.173317, 4.623967, 12.276595], [0.722261, 7.050937, 11.607488], [2.173317, 0.756815, 10.943665], [0.72133, 3.181983, 10.271251], [2.173317, 5.600182, 9.546603], [0.722165, 8.004851, 8.880241], [2.173317, 1.740444, 8.256521], [0.721815, 4.174832, 7.514478], [2.173317, 6.543814, 6.784588], [0.72173, 0.306246, 6.189741], [3.659556, 5.10739, 16.917154], [5.084465, 0.838441, 18.212557], [3.648134, 3.168435, 18.861437], [5.107899, 5.69725, 19.385841], [3.650511, -0.573452, 20.206243], [5.087286, 1.780655, 20.934058], [3.637485, 4.218133, 21.554813], [5.07897, 6.652597, 22.18375], [3.625402, 1.220541, 0.442937], [5.082113, 3.631437, 1.077075], [3.626667, 6.093015, 1.682895], [5.07624, 8.498993, 2.453314], [3.625821, 2.169703, 3.18985], [5.076557, 4.646149, 3.732779], [3.62651, 6.980967, 4.371465], [5.076358, 2.66179, 5.595695], [5.073854, 7.505054, 16.385874], [3.627292, 1.271911, 15.789251], [5.086184, 3.620028, 15.015758], [3.625801, 6.06942, 14.290614], [5.074524, -0.198754, 13.684526], [3.625241, 2.201666, 13.001434], [5.077941, 4.625194, 12.278312], [3.624374, 7.050937, 11.607488], [5.075054, 0.753227, 10.946339], [3.625305, 3.181983, 10.271251], [5.076132, 5.600804, 9.54843], [3.62447, 8.004851, 8.880241], [5.075887, 1.739658, 8.256542], [3.624819, 4.174832, 7.514478], [5.076544, 6.543452, 6.785451], [3.624904, 0.306246, 6.189741], [6.527115, 5.136067, 16.960399], [7.969766, 0.838441, 18.212557], [6.527115, 3.192153, 18.865455], [7.946332, 5.69725, 19.385841], [6.527115, -0.635611, 20.164514], [7.966945, 1.780655, 20.934058], [6.527115, 4.237926, 21.528994], [7.975261, 6.652597, 22.18375], [6.527115, 1.206344, 0.430899], [7.972117, 3.631437, 1.077075], [6.527115, 6.08995, 1.67568], [7.97799, 8.498993, 2.453314], [6.527115, 2.161867, 3.189564], [7.977673, 4.646149, 3.732779], [6.527115, 6.981882, 4.368464], [7.977872, 2.66179, 5.595695], [7.980376, 7.505054, 16.385874], [6.527115, 1.257671, 15.7833], [7.968047, 3.620028, 15.015758], [6.527115, 6.070693, 14.306616], [7.979707, -0.198754, 13.684526], [6.527115, 2.19433, 12.996981], [7.976289, 4.625194, 12.278312], [6.527115, 7.051195, 11.612799], [7.979177, 0.753227, 10.946339], [6.527115, 3.180782, 10.271318], [7.978098, 5.600804, 9.54843], [6.527115, 8.004627, 8.881707], [7.978343, 1.739658, 8.256542], [6.527115, 4.174205, 7.515743], [7.977686, 6.543452, 6.785451], [6.527115, 0.305299, 6.189611]]}, "relaxed_by_dft_angstrom": {"symbols": ["Ag", "Ag", "Ag", "Tl", "Ag", "Ag", "Ag", "Ag", "Ag", "Ag", "Ag", "Ag", "Ag", "Ag", "Ag", "Ag", "Ag", "Ag", "Ag", "Ag", "Ag", "Ag", "Ag", "Ag", "Ag", "Ag", "Ag", "Ag", "Ag", "Ag", "Ag", "Ag", "Ag", "Ag", "Ag", "Ag", "Ag", "Ag", "Ag", "Ag", "Ag", "Ag", "Ag", "Ag", "Ag", "Ag", "Ag", "Ag", "Ag", "Ag", "Ag", "Ag", "Ag", "Ag", "Ag", "Ag", "Ag", "Ag", "Ag", "Ag", "Ag", "Ag", "Ag", "Ag", "Ag", "Ag", "Ag", "Ag", "Ag", "Ag", "Ag", "Ag", "Ag", "Ag", "Ag", "Ag", "Ag", "Ag", "Ag", "Ag", "Ag", "Ag", "Ag", "Ag", "Ag", "Ag", "Ag", "Ag", "Ag", "Ag", "Ag", "Ag", "Ag", "Ag", "Ag", "Ag"], "cell": [[8.707596, 0.0, 0.0], [0.0, 8.707596, 0.0], [0.0, -0.87076, 22.539511]], "positions": [[0.687079, 5.10739, 16.917154], [2.173317, 0.845982, 18.210837], [0.698501, 3.168435, 18.861437], [2.173317, 5.8122, 19.303337], [0.696123, -0.573452, 20.206243], [2.173317, 1.793661, 20.931004], [0.70915, 4.218133, 21.554813], [2.173317, 6.669665, 22.221251], [0.721233, 1.220541, 0.442937], [2.173317, 3.636726, 1.079776], [0.719967, 6.093015, 1.682895], [2.173317, 8.50609, 2.4701], [0.720813, 2.169703, 3.18985], [2.173317, 4.648434, 3.736735], [0.720125, 6.980967, 4.371465], [2.173317, 2.660828, 5.595737], [2.173317, 7.51133, 16.347298], [0.719342, 1.271911, 15.789251], [2.173317, 3.623956, 15.02261], [0.720833, 6.06942, 14.290614], [2.173317, -0.190404, 13.672913], [0.721393, 2.201666, 13.001434], [2.173317, 4.623967, 12.276595], [0.722261, 7.050937, 11.607488], [2.173317, 0.756815, 10.943665], [0.72133, 3.181983, 10.271251], [2.173317, 5.600182, 9.546603], [0.722165, 8.004851, 8.880241], [2.173317, 1.740444, 8.256521], [0.721815, 4.174832, 7.514478], [2.173317, 6.543814, 6.784588], [0.72173, 0.306246, 6.189741], [3.659556, 5.10739, 16.917154], [5.084465, 0.838441, 18.212557], [3.648134, 3.168435, 18.861437], [5.107899, 5.69725, 19.385841], [3.650511, -0.573452, 20.206243], [5.087286, 1.780655, 20.934058], [3.637485, 4.218133, 21.554813], [5.07897, 6.652597, 22.18375], [3.625402, 1.220541, 0.442937], [5.082113, 3.631437, 1.077075], [3.626667, 6.093015, 1.682895], [5.07624, 8.498993, 2.453314], [3.625821, 2.169703, 3.18985], [5.076557, 4.646149, 3.732779], [3.62651, 6.980967, 4.371465], [5.076358, 2.66179, 5.595695], [5.073854, 7.505054, 16.385874], [3.627292, 1.271911, 15.789251], [5.086184, 3.620028, 15.015758], [3.625801, 6.06942, 14.290614], [5.074524, -0.198754, 13.684526], [3.625241, 2.201666, 13.001434], [5.077941, 4.625194, 12.278312], [3.624374, 7.050937, 11.607488], [5.075054, 0.753227, 10.946339], [3.625305, 3.181983, 10.271251], [5.076132, 5.600804, 9.54843], [3.62447, 8.004851, 8.880241], [5.075887, 1.739658, 8.256542], [3.624819, 4.174832, 7.514478], [5.076544, 6.543452, 6.785451], [3.624904, 0.306246, 6.189741], [6.527115, 5.136067, 16.960399], [7.969766, 0.838441, 18.212557], [6.527115, 3.192153, 18.865455], [7.946332, 5.69725, 19.385841], [6.527115, -0.635611, 20.164514], [7.966945, 1.780655, 20.934058], [6.527115, 4.237926, 21.528994], [7.975261, 6.652597, 22.18375], [6.527115, 1.206344, 0.430899], [7.972117, 3.631437, 1.077075], [6.527115, 6.08995, 1.67568], [7.97799, 8.498993, 2.453314], [6.527115, 2.161867, 3.189564], [7.977673, 4.646149, 3.732779], [6.527115, 6.981882, 4.368464], [7.977872, 2.66179, 5.595695], [7.980376, 7.505054, 16.385874], [6.527115, 1.257671, 15.7833], [7.968047, 3.620028, 15.015758], [6.527115, 6.070693, 14.306616], [7.979707, -0.198754, 13.684526], [6.527115, 2.19433, 12.996981], [7.976289, 4.625194, 12.278312], [6.527115, 7.051195, 11.612799], [7.979177, 0.753227, 10.946339], [6.527115, 3.180782, 10.271318], [7.978098, 5.600804, 9.54843], [6.527115, 8.004627, 8.881707], [7.978343, 1.739658, 8.256542], [6.527115, 4.174205, 7.515743], [7.977686, 6.543452, 6.785451], [6.527115, 0.305299, 6.189611]]}}, {"cell": "Σ9(221) tilt boundary with one Tl", "site": "in place of one Ag, 0.2 Å from site 3, with like sites only 2.90 Å apart, 11 neighbours at 2.76–3.35 Å and the next at 3.88", "energy_from_the_grain_eV": -0.076, "k_mesh": [4, 4, 2], "energy_eV": -733828.3095401975, "stress_GPa": [[0.5228, -0.0, -0.0], [-0.0, -0.6576, 0.0044], [-0.0, 0.0044, -0.533]], "total_site_moment_bohr_magnetons": 0.0, "start_made_by": "relaxation in the learned potential PET-OMat", "start_angstrom": {"symbols": ["Ag", "Ag", "Ag", "Ag", "Ag", "Ag", "Ag", "Ag", "Ag", "Ag", "Ag", "Ag", "Ag", "Ag", "Ag", "Ag", "Ag", "Ag", "Ag", "Ag", "Ag", "Ag", "Ag", "Ag", "Ag", "Ag", "Ag", "Ag", "Ag", "Ag", "Ag", "Ag", "Ag", "Ag", "Ag", "Ag", "Ag", "Ag", "Ag", "Ag", "Ag", "Ag", "Ag", "Ag", "Ag", "Ag", "Ag", "Ag", "Ag", "Ag", "Ag", "Ag", "Ag", "Ag", "Ag", "Ag", "Ag", "Ag", "Ag", "Ag", "Ag", "Ag", "Ag", "Tl", "Ag", "Ag", "Ag", "Ag", "Ag", "Ag", "Ag", "Ag", "Ag", "Ag", "Ag", "Ag", "Ag", "Ag", "Ag", "Ag", "Ag", "Ag", "Ag", "Ag", "Ag", "Ag", "Ag", "Ag", "Ag", "Ag", "Ag", "Ag", "Ag", "Ag", "Ag", "Ag"], "cell": [[8.707596, 0.0, 0.0], [0.0, 8.707596, 0.0], [0.0, -0.87076, 22.539511]], "positions": [[0.721632, 5.163629, 16.987955], [2.172262, 0.853969, 18.209859], [0.721655, 3.186926, 18.861108], [2.172479, 5.669039, 19.392154], [0.720929, -0.662099, 20.126364], [2.172827, 1.734364, 20.906154], [0.720693, 4.206236, 21.511053], [2.171851, 6.634602, 22.142824], [0.721847, 1.176384, 0.418049], [2.170157, 3.595771, 1.02202], [0.717416, 6.080036, 1.637267], [2.176809, 8.467623, 2.436887], [0.719605, 2.128927, 3.192347], [2.153928, 4.618601, 3.636496], [0.715058, 6.952567, 4.360313], [2.130595, 2.783648, 5.612416], [2.172994, 7.521767, 16.393505], [0.721711, 1.281279, 15.794682], [2.173342, 3.651373, 15.066439], [0.722375, 6.087822, 14.328343], [2.173329, -0.17832, 13.698658], [0.721917, 2.223825, 13.031835], [2.173138, 4.643829, 12.30991], [0.721586, 7.074686, 11.635836], [2.172911, 0.773435, 10.965671], [0.717577, 3.200547, 10.309071], [2.171579, 5.62677, 9.585669], [0.725474, 8.022314, 8.883208], [2.158284, 1.764644, 8.278162], [0.706527, 4.195097, 7.579968], [2.154232, 6.511193, 6.788452], [0.681831, 0.327897, 6.163547], [3.624583, 5.165735, 16.987971], [5.076904, 0.853969, 18.209859], [3.624583, 3.184379, 18.853021], [5.076687, 5.669039, 19.392154], [3.624583, -0.664366, 20.1225], [5.076339, 1.734364, 20.906154], [3.624583, 4.20334, 21.498172], [5.077316, 6.634602, 22.142824], [3.624583, 1.174537, 0.41036], [5.079009, 3.595771, 1.02202], [3.624583, 6.066098, 1.612612], [5.072357, 8.467623, 2.436887], [3.624583, 2.160394, 3.173352], [5.095238, 4.618601, 3.636496], [3.624583, 6.860047, 4.321089], [5.118571, 2.783648, 5.612416], [5.076172, 7.521767, 16.393505], [3.624583, 1.281589, 15.794156], [5.075824, 3.651373, 15.066439], [3.624583, 6.085155, 14.329596], [5.075837, -0.17832, 13.698658], [3.624583, 2.224585, 13.030768], [5.076028, 4.643829, 12.30991], [3.624583, 7.068684, 11.644345], [5.076255, 0.773435, 10.965671], [3.624583, 3.197223, 10.300783], [5.077587, 5.62677, 9.585669], [3.624583, 8.014173, 8.907763], [5.090882, 1.764644, 8.278162], [3.624583, 4.199888, 7.57231], [5.094934, 6.511193, 6.788452], [3.624583, 0.349764, 5.989182], [6.527534, 5.163629, 16.987955], [7.978381, 0.857266, 18.213125], [6.527511, 3.186926, 18.861108], [7.978381, 5.669727, 19.394684], [6.528238, -0.662099, 20.126364], [7.978381, 1.738305, 20.91599], [6.528473, 4.206236, 21.511053], [7.978381, 6.636974, 22.147833], [6.527319, 1.176384, 0.418049], [7.978381, 3.600764, 1.046037], [6.531751, 6.080036, 1.637267], [7.978381, 8.473738, 2.440886], [6.529561, 2.128927, 3.192347], [7.978381, 4.623822, 3.680457], [6.534108, 6.952567, 4.360313], [7.978381, 2.71743, 5.612212], [7.978381, 7.521739, 16.398493], [6.527455, 1.281279, 15.794682], [7.978381, 3.650843, 15.067254], [6.526791, 6.087822, 14.328343], [7.978381, -0.178562, 13.701246], [6.527249, 2.223825, 13.031835], [7.978381, 4.647726, 12.316934], [6.52758, 7.074686, 11.635836], [7.978381, 0.771074, 10.963293], [6.531589, 3.200547, 10.309071], [7.978381, 5.633366, 9.590357], [6.523692, 8.022314, 8.883208], [7.978381, 1.750143, 8.271373], [6.542639, 4.195097, 7.579968], [7.978381, 6.55584, 6.796196], [6.567335, 0.327897, 6.163547]]}, "relaxed_by_dft_angstrom": {"symbols": ["Ag", "Ag", "Ag", "Ag", "Ag", "Ag", "Ag", "Ag", "Ag", "Ag", "Ag", "Ag", "Ag", "Ag", "Ag", "Ag", "Ag", "Ag", "Ag", "Ag", "Ag", "Ag", "Ag", "Ag", "Ag", "Ag", "Ag", "Ag", "Ag", "Ag", "Ag", "Ag", "Ag", "Ag", "Ag", "Ag", "Ag", "Ag", "Ag", "Ag", "Ag", "Ag", "Ag", "Ag", "Ag", "Ag", "Ag", "Ag", "Ag", "Ag", "Ag", "Ag", "Ag", "Ag", "Ag", "Ag", "Ag", "Ag", "Ag", "Ag", "Ag", "Ag", "Ag", "Tl", "Ag", "Ag", "Ag", "Ag", "Ag", "Ag", "Ag", "Ag", "Ag", "Ag", "Ag", "Ag", "Ag", "Ag", "Ag", "Ag", "Ag", "Ag", "Ag", "Ag", "Ag", "Ag", "Ag", "Ag", "Ag", "Ag", "Ag", "Ag", "Ag", "Ag", "Ag", "Ag"], "cell": [[8.707596, 0.0, 0.0], [0.0, 8.707596, 0.0], [0.0, -0.87076, 22.539511]], "positions": [[0.721632, 5.163629, 16.987955], [2.172262, 0.853969, 18.209859], [0.721655, 3.186926, 18.861108], [2.172479, 5.669039, 19.392154], [0.720929, -0.662099, 20.126364], [2.172827, 1.734364, 20.906154], [0.720693, 4.206236, 21.511053], [2.171851, 6.634602, 22.142824], [0.721847, 1.176384, 0.418049], [2.170157, 3.595771, 1.02202], [0.717416, 6.080036, 1.637267], [2.176809, 8.467623, 2.436887], [0.719605, 2.128927, 3.192347], [2.153928, 4.618601, 3.636496], [0.715058, 6.952567, 4.360313], [2.130595, 2.783648, 5.612416], [2.172994, 7.521767, 16.393505], [0.721711, 1.281279, 15.794682], [2.173342, 3.651373, 15.066439], [0.722375, 6.087822, 14.328343], [2.173329, -0.17832, 13.698658], [0.721917, 2.223825, 13.031835], [2.173138, 4.643829, 12.30991], [0.721586, 7.074686, 11.635836], [2.172911, 0.773435, 10.965671], [0.717577, 3.200547, 10.309071], [2.171579, 5.62677, 9.585669], [0.725474, 8.022314, 8.883208], [2.158284, 1.764644, 8.278162], [0.706527, 4.195097, 7.579968], [2.154232, 6.511193, 6.788452], [0.681831, 0.327897, 6.163547], [3.624583, 5.165735, 16.987971], [5.076904, 0.853969, 18.209859], [3.624583, 3.184379, 18.853021], [5.076687, 5.669039, 19.392154], [3.624583, -0.664366, 20.1225], [5.076339, 1.734364, 20.906154], [3.624583, 4.20334, 21.498172], [5.077316, 6.634602, 22.142824], [3.624583, 1.174537, 0.41036], [5.079009, 3.595771, 1.02202], [3.624583, 6.066098, 1.612612], [5.072357, 8.467623, 2.436887], [3.624583, 2.160394, 3.173352], [5.095238, 4.618601, 3.636496], [3.624583, 6.860047, 4.321089], [5.118571, 2.783648, 5.612416], [5.076172, 7.521767, 16.393505], [3.624583, 1.281589, 15.794156], [5.075824, 3.651373, 15.066439], [3.624583, 6.085155, 14.329596], [5.075837, -0.17832, 13.698658], [3.624583, 2.224585, 13.030768], [5.076028, 4.643829, 12.30991], [3.624583, 7.068684, 11.644345], [5.076255, 0.773435, 10.965671], [3.624583, 3.197223, 10.300783], [5.077587, 5.62677, 9.585669], [3.624583, 8.014173, 8.907763], [5.090882, 1.764644, 8.278162], [3.624583, 4.199888, 7.57231], [5.094934, 6.511193, 6.788452], [3.624583, 0.349764, 5.989182], [6.527534, 5.163629, 16.987955], [7.978381, 0.857266, 18.213125], [6.527511, 3.186926, 18.861108], [7.978381, 5.669727, 19.394684], [6.528238, -0.662099, 20.126364], [7.978381, 1.738305, 20.91599], [6.528473, 4.206236, 21.511053], [7.978381, 6.636974, 22.147833], [6.527319, 1.176384, 0.418049], [7.978381, 3.600764, 1.046037], [6.531751, 6.080036, 1.637267], [7.978381, 8.473738, 2.440886], [6.529561, 2.128927, 3.192347], [7.978381, 4.623822, 3.680457], [6.534108, 6.952567, 4.360313], [7.978381, 2.71743, 5.612212], [7.978381, 7.521739, 16.398493], [6.527455, 1.281279, 15.794682], [7.978381, 3.650843, 15.067254], [6.526791, 6.087822, 14.328343], [7.978381, -0.178562, 13.701246], [6.527249, 2.223825, 13.031835], [7.978381, 4.647726, 12.316934], [6.52758, 7.074686, 11.635836], [7.978381, 0.771074, 10.963293], [6.531589, 3.200547, 10.309071], [7.978381, 5.633366, 9.590357], [6.523692, 8.022314, 8.883208], [7.978381, 1.750143, 8.271373], [6.542639, 4.195097, 7.579968], [7.978381, 6.55584, 6.796196], [6.567335, 0.327897, 6.163547]]}}, {"cell": "Σ9(221) tilt boundary with one Tl", "site": "in place of one Ag, 0.0 Å from site 1, with like sites only 2.90 Å apart, 10 neighbours at 2.80–2.95 Å and the next at 3.97", "energy_from_the_grain_eV": -0.056, "k_mesh": [4, 4, 2], "energy_eV": -733828.2835936155, "stress_GPa": [[0.4857, -0.0, -0.0], [-0.0, -0.6276, -0.0105], [-0.0, -0.0105, -0.6762]], "total_site_moment_bohr_magnetons": 0.0, "start_made_by": "relaxation in the learned potential PET-OMat", "start_angstrom": {"symbols": ["Ag", "Ag", "Ag", "Ag", "Ag", "Ag", "Ag", "Ag", "Ag", "Ag", "Ag", "Ag", "Ag", "Ag", "Ag", "Ag", "Ag", "Ag", "Ag", "Ag", "Ag", "Ag", "Ag", "Ag", "Ag", "Ag", "Ag", "Ag", "Ag", "Ag", "Ag", "Ag", "Ag", "Ag", "Ag", "Ag", "Ag", "Ag", "Ag", "Ag", "Ag", "Ag", "Ag", "Ag", "Ag", "Ag", "Ag", "Ag", "Ag", "Ag", "Ag", "Ag", "Ag", "Ag", "Ag", "Ag", "Ag", "Ag", "Ag", "Ag", "Ag", "Ag", "Ag", "Ag", "Ag", "Ag", "Ag", "Ag", "Ag", "Ag", "Ag", "Ag", "Ag", "Ag", "Ag", "Ag", "Ag", "Ag", "Tl", "Ag", "Ag", "Ag", "Ag", "Ag", "Ag", "Ag", "Ag", "Ag", "Ag", "Ag", "Ag", "Ag", "Ag", "Ag", "Ag", "Ag"], "cell": [[8.707596, 0.0, 0.0], [0.0, 8.707596, 0.0], [0.0, -0.87076, 22.539511]], "positions": [[0.723303, 5.173365, 16.984524], [2.173317, 0.861673, 18.203457], [0.721767, 3.192088, 18.850235], [2.173317, 5.666274, 19.393844], [0.723057, -0.663455, 20.111976], [2.173317, 1.746169, 20.895482], [0.723527, 4.200259, 21.510282], [2.173317, 6.630699, 22.13917], [0.728948, 1.184353, 0.381768], [2.173317, 3.595613, 1.041448], [0.727664, 6.064085, 1.638143], [2.173317, 8.469459, 2.408818], [0.727032, 2.119062, 3.178292], [2.173317, 4.613244, 3.688427], [0.76014, 6.96346, 4.362437], [2.173317, 2.672888, 5.591869], [2.173317, 7.527591, 16.389548], [0.722953, 1.286067, 15.78868], [2.173317, 3.659428, 15.066646], [0.722385, 6.090089, 14.322145], [2.173317, -0.176235, 13.694874], [0.723669, 2.233401, 13.034376], [2.173317, 4.650061, 12.303189], [0.722304, 7.072033, 11.630452], [2.173317, 0.785691, 10.971802], [0.724904, 3.205951, 10.295975], [2.173317, 5.62193, 9.562999], [0.725612, 8.039228, 8.913715], [2.173317, 1.765581, 8.266555], [0.723155, 4.185656, 7.523125], [2.173317, 6.562537, 6.809105], [0.728239, 0.314613, 6.193617], [3.623331, 5.173365, 16.984524], [5.074236, 0.859569, 18.201941], [3.624867, 3.192088, 18.850235], [5.075145, 5.666813, 19.389527], [3.623577, -0.663455, 20.111976], [5.074612, 1.740623, 20.892868], [3.623107, 4.200259, 21.510282], [5.073995, 6.626932, 22.130975], [3.617686, 1.184353, 0.381768], [5.073622, 3.588175, 1.028983], [3.61897, 6.064085, 1.638143], [5.056157, 8.485439, 2.370652], [3.619602, 2.119062, 3.178292], [5.049936, 4.587787, 3.670068], [3.586494, 6.96346, 4.362437], [5.077938, 2.667498, 5.595278], [5.075363, 7.526013, 16.390661], [3.623682, 1.286067, 15.78868], [5.075335, 3.657538, 15.069137], [3.624249, 6.090089, 14.322145], [5.074883, -0.176523, 13.700272], [3.622965, 2.233401, 13.034376], [5.075345, 4.645563, 12.30899], [3.62433, 7.072033, 11.630452], [5.073567, 0.785584, 10.982803], [3.62173, 3.205951, 10.295975], [5.074107, 5.613071, 9.579759], [3.621023, 8.039228, 8.913715], [5.066105, 1.769323, 8.284905], [3.623479, 4.185656, 7.523125], [5.046926, 6.569055, 6.865654], [3.618395, 0.314613, 6.193617], [6.527115, 5.17392, 16.984543], [7.979994, 0.859569, 18.201941], [6.527115, 3.1879, 18.842223], [7.979086, 5.666813, 19.389527], [6.527115, -0.664852, 20.108086], [7.979618, 1.740623, 20.892868], [6.527115, 4.195176, 21.493425], [7.980235, 6.626932, 22.130975], [6.527115, 1.18067, 0.375924], [7.980608, 3.588175, 1.028983], [6.527115, 6.045098, 1.605172], [7.998073, 8.485439, 2.370652], [6.527115, 2.127875, 3.168025], [8.004294, 4.587787, 3.670068], [6.527115, 6.996947, 4.395181], [7.976292, 2.667498, 5.595278], [7.978867, 7.526013, 16.390661], [6.527115, 1.285573, 15.791171], [7.978896, 3.657538, 15.069137], [6.527115, 6.089102, 14.325938], [7.979347, -0.176523, 13.700272], [6.527115, 2.231616, 13.038956], [7.978885, 4.645563, 12.30899], [6.527115, 7.068819, 11.643074], [7.980663, 0.785584, 10.982803], [6.527115, 3.20137, 10.301041], [7.980123, 5.613071, 9.579759], [6.527115, 8.029913, 8.947202], [7.988125, 1.769323, 8.284905], [6.527115, 4.187136, 7.531158], [8.007304, 6.569055, 6.865654], [6.527115, 0.34388, 6.294006]]}, "relaxed_by_dft_angstrom": {"symbols": ["Ag", "Ag", "Ag", "Ag", "Ag", "Ag", "Ag", "Ag", "Ag", "Ag", "Ag", "Ag", "Ag", "Ag", "Ag", "Ag", "Ag", "Ag", "Ag", "Ag", "Ag", "Ag", "Ag", "Ag", "Ag", "Ag", "Ag", "Ag", "Ag", "Ag", "Ag", "Ag", "Ag", "Ag", "Ag", "Ag", "Ag", "Ag", "Ag", "Ag", "Ag", "Ag", "Ag", "Ag", "Ag", "Ag", "Ag", "Ag", "Ag", "Ag", "Ag", "Ag", "Ag", "Ag", "Ag", "Ag", "Ag", "Ag", "Ag", "Ag", "Ag", "Ag", "Ag", "Ag", "Ag", "Ag", "Ag", "Ag", "Ag", "Ag", "Ag", "Ag", "Ag", "Ag", "Ag", "Ag", "Ag", "Ag", "Tl", "Ag", "Ag", "Ag", "Ag", "Ag", "Ag", "Ag", "Ag", "Ag", "Ag", "Ag", "Ag", "Ag", "Ag", "Ag", "Ag", "Ag"], "cell": [[8.707596, 0.0, 0.0], [0.0, 8.707596, 0.0], [0.0, -0.87076, 22.539511]], "positions": [[0.723303, 5.173365, 16.984524], [2.173317, 0.861673, 18.203457], [0.721767, 3.192088, 18.850235], [2.173317, 5.666274, 19.393844], [0.723057, -0.663455, 20.111976], [2.173317, 1.746169, 20.895482], [0.723527, 4.200259, 21.510282], [2.173317, 6.630699, 22.13917], [0.728948, 1.184353, 0.381768], [2.173317, 3.595613, 1.041448], [0.727664, 6.064085, 1.638143], [2.173317, 8.469459, 2.408818], [0.727032, 2.119062, 3.178292], [2.173317, 4.613244, 3.688427], [0.76014, 6.96346, 4.362437], [2.173317, 2.672888, 5.591869], [2.173317, 7.527591, 16.389548], [0.722953, 1.286067, 15.78868], [2.173317, 3.659428, 15.066646], [0.722385, 6.090089, 14.322145], [2.173317, -0.176235, 13.694874], [0.723669, 2.233401, 13.034376], [2.173317, 4.650061, 12.303189], [0.722304, 7.072033, 11.630452], [2.173317, 0.785691, 10.971802], [0.724904, 3.205951, 10.295975], [2.173317, 5.62193, 9.562999], [0.725612, 8.039228, 8.913715], [2.173317, 1.765581, 8.266555], [0.723155, 4.185656, 7.523125], [2.173317, 6.562537, 6.809105], [0.728239, 0.314613, 6.193617], [3.623331, 5.173365, 16.984524], [5.074236, 0.859569, 18.201941], [3.624867, 3.192088, 18.850235], [5.075145, 5.666813, 19.389527], [3.623577, -0.663455, 20.111976], [5.074612, 1.740623, 20.892868], [3.623107, 4.200259, 21.510282], [5.073995, 6.626932, 22.130975], [3.617686, 1.184353, 0.381768], [5.073622, 3.588175, 1.028983], [3.61897, 6.064085, 1.638143], [5.056157, 8.485439, 2.370652], [3.619602, 2.119062, 3.178292], [5.049936, 4.587787, 3.670068], [3.586494, 6.96346, 4.362437], [5.077938, 2.667498, 5.595278], [5.075363, 7.526013, 16.390661], [3.623682, 1.286067, 15.78868], [5.075335, 3.657538, 15.069137], [3.624249, 6.090089, 14.322145], [5.074883, -0.176523, 13.700272], [3.622965, 2.233401, 13.034376], [5.075345, 4.645563, 12.30899], [3.62433, 7.072033, 11.630452], [5.073567, 0.785584, 10.982803], [3.62173, 3.205951, 10.295975], [5.074107, 5.613071, 9.579759], [3.621023, 8.039228, 8.913715], [5.066105, 1.769323, 8.284905], [3.623479, 4.185656, 7.523125], [5.046926, 6.569055, 6.865654], [3.618395, 0.314613, 6.193617], [6.527115, 5.17392, 16.984543], [7.979994, 0.859569, 18.201941], [6.527115, 3.1879, 18.842223], [7.979086, 5.666813, 19.389527], [6.527115, -0.664852, 20.108086], [7.979618, 1.740623, 20.892868], [6.527115, 4.195176, 21.493425], [7.980235, 6.626932, 22.130975], [6.527115, 1.18067, 0.375924], [7.980608, 3.588175, 1.028983], [6.527115, 6.045098, 1.605172], [7.998073, 8.485439, 2.370652], [6.527115, 2.127875, 3.168025], [8.004294, 4.587787, 3.670068], [6.527115, 6.996947, 4.395181], [7.976292, 2.667498, 5.595278], [7.978867, 7.526013, 16.390661], [6.527115, 1.285573, 15.791171], [7.978896, 3.657538, 15.069137], [6.527115, 6.089102, 14.325938], [7.979347, -0.176523, 13.700272], [6.527115, 2.231616, 13.038956], [7.978885, 4.645563, 12.30899], [6.527115, 7.068819, 11.643074], [7.980663, 0.785584, 10.982803], [6.527115, 3.20137, 10.301041], [7.980123, 5.613071, 9.579759], [6.527115, 8.029913, 8.947202], [7.988125, 1.769323, 8.284905], [6.527115, 4.187136, 7.531158], [8.007304, 6.569055, 6.865654], [6.527115, 0.34388, 6.294006]]}}, {"cell": "clean Σ5(100) twist boundary", "dft_version": "0.2.0", "k_mesh": [4, 4, 2], "energy_eV": -760389.0121489483, "stress_GPa": [[1.06, -0.0286, 0.0035], [-0.0286, 1.1029, 0.0017], [0.0035, 0.0017, 0.3469]], "total_site_moment_bohr_magnetons": 0.0, "start_made_by": "relaxation in the learned potential PET-OMat", "start_angstrom": {"symbols": ["Ag", "Ag", "Ag", "Ag", "Ag", "Ag", "Ag", "Ag", "Ag", "Ag", "Ag", "Ag", "Ag", "Ag", "Ag", "Ag", "Ag", "Ag", "Ag", "Ag", "Ag", "Ag", "Ag", "Ag", "Ag", "Ag", "Ag", "Ag", "Ag", "Ag", "Ag", "Ag", "Ag", "Ag", "Ag", "Ag", "Ag", "Ag", "Ag", "Ag", "Ag", "Ag", "Ag", "Ag", "Ag", "Ag", "Ag", "Ag", "Ag", "Ag", "Ag", "Ag", "Ag", "Ag", "Ag", "Ag", "Ag", "Ag", "Ag", "Ag", "Ag", "Ag", "Ag", "Ag", "Ag", "Ag", "Ag", "Ag", "Ag", "Ag", "Ag", "Ag", "Ag", "Ag", "Ag", "Ag", "Ag", "Ag", "Ag", "Ag", "Ag", "Ag", "Ag", "Ag", "Ag", "Ag", "Ag", "Ag", "Ag", "Ag", "Ag", "Ag", "Ag", "Ag", "Ag", "Ag", "Ag", "Ag", "Ag", "Ag"], "cell": [[8.707596, -2.902532, 0.0], [2.902532, 8.707596, 0.0], [2.322026, 1.161013, 21.199068]], "positions": [[11.021211, 4.079211, 16.88076], [5.206446, 4.1582, 17.155065], [5.296016, 6.994522, 17.153913], [2.237293, 1.16633, 17.154943], [11.03289, 1.100667, 17.155405], [12.455213, 5.500447, 19.139728], [6.668747, 5.534104, 19.210138], [9.589259, 2.657854, 19.149111], [3.795747, 2.606174, 19.139265], [3.732892, 5.552141, 19.139755], [-0.008127, 0.016319, 0.010571], [8.709951, 0.014754, 0.010355], [8.705249, 2.922838, 0.026208], [5.210651, 4.075877, 21.194002], [2.883923, 5.822948, 0.010787], [1.460686, 1.498269, 2.080482], [10.183007, 1.446574, 2.080454], [10.120153, 4.392542, 2.080945], [4.32664, 4.340861, 2.071099], [7.247153, 1.464612, 2.010072], [2.894688, 2.919504, 4.33945], [2.883009, 5.898048, 4.064805], [11.678606, 5.832385, 4.065267], [8.619883, 0.004194, 4.066297], [8.709453, 2.840515, 4.065145], [4.288993, 7.327638, 14.664679], [9.570921, -0.274099, 14.938984], [9.044216, 3.734495, 14.664339], [11.366513, 2.102775, 14.664801], [4.868726, 3.152712, 14.665831], [9.279566, 1.719918, 12.680479], [2.859581, 2.92118, 12.670633], [11.018485, 4.080808, 12.609606], [4.670999, 5.236505, 12.680016], [12.765568, 6.440314, 12.679989], [11.311748, 2.048092, 10.610105], [4.931215, 3.218429, 10.609889], [4.352328, 7.274881, 10.625742], [9.563571, -0.276166, 10.594468], [8.984685, 3.780286, 10.610321], [4.636334, 5.278797, 8.539731], [1.150331, 0.558401, 8.540221], [9.2449, 1.762211, 8.540194], [2.897414, 2.917907, 8.610604], [11.056318, 4.077535, 8.549577], [9.626907, -0.328923, 6.555531], [9.047174, 3.846004, 6.554378], [2.549387, 4.89594, 6.555409], [4.871683, 3.26422, 6.555871], [4.344979, 7.272814, 6.281226], [5.216147, 1.176679, 16.88076], [11.01151, 7.060732, 17.155065], [8.198548, 1.189458, 17.153913], [8.042357, 4.068862, 17.154943], [8.130358, 6.905731, 17.155405], [6.650149, 2.597915, 19.139728], [9.571279, -0.27096, 19.210138], [6.686728, 8.462918, 19.149111], [9.600811, 5.508705, 19.139265], [6.635424, -0.252923, 19.139755], [5.796937, 2.918851, 0.010571], [5.807419, 5.819818, 0.010355], [2.900185, 0.020306, 0.026208], [11.015715, 6.978409, 21.194002], [5.786455, 0.017884, 0.010787], [7.26575, 4.400801, 2.080482], [7.280476, 7.251638, 2.080454], [4.315089, 1.49001, 2.080945], [7.229172, -1.464203, 2.071099], [4.344621, 7.269675, 2.010072], [8.699752, 5.822036, 4.33945], [5.785541, 0.092984, 4.064805], [5.873543, 2.929853, 4.065267], [5.717351, 5.809258, 4.066297], [2.904389, -0.062016, 4.065145], [7.191525, 1.522574, 14.664679], [6.668389, 5.530965, 14.938984], [3.239152, 0.831964, 14.664339], [8.463981, 7.907839, 14.664801], [10.673789, 6.055243, 14.665831], [6.377034, 7.524982, 12.680479], [8.664645, 5.823712, 12.670633], [5.213421, 1.178276, 12.609606], [7.573531, -0.568559, 12.680016], [6.960504, 3.537782, 12.679989], [5.506684, -0.85444, 10.610105], [10.736278, 6.120961, 10.609889], [7.25486, 1.469817, 10.625742], [6.661039, 5.528898, 10.594468], [3.179621, 0.877754, 10.610321], [7.538866, -0.526266, 8.539731], [6.955395, 3.460933, 8.540221], [6.342368, 7.567275, 8.540194], [8.702478, 5.820439, 8.610604], [5.251254, 1.175003, 8.549577], [6.724375, 5.476141, 6.555531], [3.24211, 0.943472, 6.554378], [5.451919, -0.909124, 6.555409], [10.676747, 6.166752, 6.555871], [7.247511, 1.46775, 6.281226]]}, "relaxed_by_dft_angstrom": {"symbols": ["Ag", "Ag", "Ag", "Ag", "Ag", "Ag", "Ag", "Ag", "Ag", "Ag", "Ag", "Ag", "Ag", "Ag", "Ag", "Ag", "Ag", "Ag", "Ag", "Ag", "Ag", "Ag", "Ag", "Ag", "Ag", "Ag", "Ag", "Ag", "Ag", "Ag", "Ag", "Ag", "Ag", "Ag", "Ag", "Ag", "Ag", "Ag", "Ag", "Ag", "Ag", "Ag", "Ag", "Ag", "Ag", "Ag", "Ag", "Ag", "Ag", "Ag", "Ag", "Ag", "Ag", "Ag", "Ag", "Ag", "Ag", "Ag", "Ag", "Ag", "Ag", "Ag", "Ag", "Ag", "Ag", "Ag", "Ag", "Ag", "Ag", "Ag", "Ag", "Ag", "Ag", "Ag", "Ag", "Ag", "Ag", "Ag", "Ag", "Ag", "Ag", "Ag", "Ag", "Ag", "Ag", "Ag", "Ag", "Ag", "Ag", "Ag", "Ag", "Ag", "Ag", "Ag", "Ag", "Ag", "Ag", "Ag", "Ag", "Ag"], "cell": [[8.707596, -2.902532, 0.0], [2.902532, 8.707596, 0.0], [2.322026, 1.161013, 21.199068]], "positions": [[11.021211, 4.079211, 16.88076], [5.206446, 4.1582, 17.155065], [5.296016, 6.994522, 17.153913], [2.237293, 1.16633, 17.154943], [11.03289, 1.100667, 17.155405], [12.455213, 5.500447, 19.139728], [6.668747, 5.534104, 19.210138], [9.58926, 2.657854, 19.149111], [3.795747, 2.606173, 19.139265], [3.732892, 5.552141, 19.139755], [-0.008127, 0.016319, 0.010571], [8.709951, 0.014754, 0.010355], [8.705249, 2.922838, 0.026208], [5.210651, 4.075877, 21.194002], [2.883923, 5.822948, 0.010787], [1.460686, 1.498269, 2.080482], [10.183007, 1.446574, 2.080455], [10.120153, 4.392542, 2.080945], [4.32664, 4.340861, 2.071099], [7.247153, 1.464611, 2.010072], [2.894688, 2.919504, 4.33945], [2.883009, 5.898048, 4.064805], [11.678607, 5.832385, 4.065267], [8.619883, 0.004194, 4.066297], [8.709453, 2.840515, 4.065145], [4.288993, 7.327638, 14.664679], [9.570921, -0.274099, 14.938984], [9.044217, 3.734495, 14.664339], [11.366513, 2.102775, 14.664801], [4.868726, 3.152711, 14.665831], [9.279566, 1.719918, 12.680479], [2.859581, 2.92118, 12.670633], [11.018485, 4.080808, 12.609606], [4.670999, 5.236505, 12.680016], [12.765568, 6.440314, 12.679989], [11.311748, 2.048092, 10.610105], [4.931215, 3.218429, 10.609889], [4.352328, 7.274881, 10.625742], [9.563571, -0.276166, 10.594468], [8.984685, 3.780286, 10.610321], [4.636334, 5.278797, 8.539731], [1.150331, 0.558401, 8.540221], [9.2449, 1.762211, 8.540194], [2.897414, 2.917907, 8.610604], [11.056318, 4.077535, 8.549577], [9.626907, -0.328923, 6.555531], [9.047174, 3.846004, 6.554379], [2.549387, 4.89594, 6.555409], [4.871683, 3.26422, 6.555871], [4.344979, 7.272814, 6.281226], [5.216147, 1.176679, 16.88076], [11.01151, 7.060732, 17.155065], [8.198548, 1.189458, 17.153913], [8.042357, 4.068862, 17.154943], [8.130358, 6.905731, 17.155405], [6.650149, 2.597915, 19.139728], [9.571279, -0.27096, 19.210138], [6.686728, 8.462918, 19.149111], [9.600811, 5.508705, 19.139265], [6.635424, -0.252923, 19.139755], [5.796937, 2.918851, 0.010571], [5.807419, 5.819818, 0.010355], [2.900185, 0.020306, 0.026208], [11.015715, 6.978409, 21.194002], [5.786455, 0.017884, 0.010787], [7.26575, 4.400801, 2.080482], [7.280475, 7.251638, 2.080455], [4.315089, 1.49001, 2.080945], [7.229172, -1.464203, 2.071099], [4.344621, 7.269675, 2.010072], [8.699752, 5.822036, 4.33945], [5.785541, 0.092984, 4.064805], [5.873543, 2.929853, 4.065267], [5.717351, 5.809258, 4.066297], [2.904389, -0.062017, 4.065145], [7.191525, 1.522574, 14.664679], [6.668389, 5.530965, 14.938984], [3.239153, 0.831963, 14.664339], [8.463981, 7.907839, 14.664801], [10.67379, 6.055243, 14.665831], [6.377034, 7.524982, 12.680479], [8.664645, 5.823712, 12.670633], [5.213421, 1.178276, 12.609606], [7.573531, -0.568559, 12.680016], [6.960504, 3.537782, 12.679989], [5.506684, -0.85444, 10.610105], [10.736279, 6.120961, 10.609889], [7.25486, 1.469817, 10.625742], [6.661039, 5.528898, 10.594468], [3.179621, 0.877754, 10.610321], [7.538866, -0.526267, 8.539731], [6.955395, 3.460933, 8.540221], [6.342368, 7.567275, 8.540194], [8.702478, 5.820439, 8.610604], [5.251254, 1.175003, 8.549577], [6.724375, 5.476141, 6.555531], [3.24211, 0.943472, 6.554379], [5.451919, -0.909124, 6.555409], [10.676747, 6.166752, 6.555871], [7.247511, 1.46775, 6.281226]]}}, {"cell": "Σ5(100) twist boundary with one Tl", "site": "in place of one Ag, 0.0 Å from site 2, 12 neighbours at 3.03–3.10 Å and the next at 4.03", "energy_from_the_grain_eV": -0.371, "k_mesh": [4, 4, 2], "energy_eV": -764243.6498380024, "stress_GPa": [[0.7163, -0.0293, 0.0127], [-0.0293, 0.7595, 0.0029], [0.0127, 0.0029, -0.0678]], "total_site_moment_bohr_magnetons": 0.0, "start_made_by": "relaxation in the learned potential PET-OMat", "start_angstrom": {"symbols": ["Ag", "Ag", "Ag", "Ag", "Ag", "Ag", "Ag", "Ag", "Ag", "Ag", "Ag", "Ag", "Ag", "Ag", "Ag", "Ag", "Ag", "Ag", "Ag", "Ag", "Ag", "Ag", "Ag", "Ag", "Ag", "Ag", "Ag", "Ag", "Ag", "Ag", "Ag", "Ag", "Ag", "Ag", "Ag", "Ag", "Ag", "Ag", "Ag", "Ag", "Ag", "Ag", "Ag", "Ag", "Ag", "Ag", "Ag", "Ag", "Ag", "Ag", "Tl", "Ag", "Ag", "Ag", "Ag", "Ag", "Ag", "Ag", "Ag", "Ag", "Ag", "Ag", "Ag", "Ag", "Ag", "Ag", "Ag", "Ag", "Ag", "Ag", "Ag", "Ag", "Ag", "Ag", "Ag", "Ag", "Ag", "Ag", "Ag", "Ag", "Ag", "Ag", "Ag", "Ag", "Ag", "Ag", "Ag", "Ag", "Ag", "Ag", "Ag", "Ag", "Ag", "Ag", "Ag", "Ag", "Ag", "Ag", "Ag", "Ag"], "cell": [[8.707596, -2.902532, 0.0], [2.902532, 8.707596, 0.0], [2.322026, 1.161013, 21.199068]], "positions": [[11.02312, 4.084781, 16.891145], [5.217294, 4.238994, 17.14405], [5.294942, 7.038137, 17.160696], [2.171351, 1.18483, 17.148401], [11.069257, 1.115628, 17.166472], [12.448465, 5.513906, 19.161217], [6.671631, 5.543565, 19.227605], [9.604095, 2.661466, 19.17178], [3.785916, 2.638982, 19.187597], [3.74186, 5.572843, 19.160393], [-0.01178, 0.028851, 0.035848], [8.712299, 0.028915, 0.036583], [8.709351, 2.93125, 0.049656], [5.217333, 4.091483, 21.218132], [2.881083, 5.830336, 0.037344], [1.465147, 1.508119, 2.095031], [10.186495, 1.454196, 2.101502], [10.123098, 4.401002, 2.101795], [4.328854, 4.348975, 2.091232], [7.249596, 1.474422, 2.030036], [2.896798, 2.923627, 4.349687], [2.885306, 5.908136, 4.079275], [11.683866, 5.843014, 4.076848], [8.620112, 0.011758, 4.078164], [8.711402, 2.846193, 4.076911], [4.283654, 7.319249, 14.663618], [9.569828, -0.273522, 14.924719], [9.043538, 3.736629, 14.665713], [11.357839, 2.103268, 14.663274], [4.871591, 3.194234, 14.626178], [9.288721, 1.726389, 12.660595], [2.852296, 2.922971, 12.654807], [11.015595, 4.080284, 12.604759], [4.660845, 5.245751, 12.66076], [12.752942, 6.431463, 12.662693], [11.310824, 2.048865, 10.598183], [4.92896, 3.216732, 10.605596], [4.348544, 7.274545, 10.615214], [9.561409, -0.278456, 10.585262], [8.985274, 3.777444, 10.598266], [4.635455, 5.277517, 8.536089], [1.149978, 0.555919, 8.537559], [9.242395, 1.757832, 8.537142], [2.896422, 2.91519, 8.611119], [11.05638, 4.075435, 8.544417], [9.62693, -0.334208, 6.559792], [9.04545, 3.844741, 6.561496], [2.547323, 4.891844, 6.558733], [4.868772, 3.259273, 6.563866], [4.345799, 7.273991, 6.285084], [5.220973, 1.182845, 16.868932], [10.984385, 7.062291, 17.163611], [8.275273, 1.192638, 17.141346], [8.052819, 4.046506, 17.167052], [8.127983, 6.841636, 17.146043], [6.679492, 2.620379, 19.187294], [9.573278, -0.261776, 19.228012], [6.665701, 8.456875, 19.198219], [9.600976, 5.506184, 19.161991], [6.652725, -0.269365, 19.18569], [5.80553, 2.929435, 0.036669], [5.807553, 5.821344, 0.035855], [2.90434, 0.029058, 0.045547], [11.020094, 6.981556, 21.21976], [5.796248, 0.023391, 0.036285], [7.270046, 4.410067, 2.100872], [7.283116, 7.260069, 2.095512], [4.319008, 1.499086, 2.09625], [7.230786, -1.455993, 2.09108], [4.34589, 7.279386, 2.023432], [8.701499, 5.828681, 4.351307], [5.785385, 0.103265, 4.07831], [5.87718, 2.941095, 4.07946], [5.718769, 5.820777, 4.075424], [2.906012, -0.054246, 4.07272], [7.230702, 1.51414, 14.621995], [6.668444, 5.531789, 14.924708], [3.194182, 0.834617, 14.62552], [8.454557, 7.865359, 14.622568], [10.675237, 6.052836, 14.668049], [6.370701, 7.518497, 12.664294], [8.670478, 5.811845, 12.652055], [5.210329, 1.177773, 12.605814], [7.577188, -0.574106, 12.663906], [6.96231, 3.542761, 12.664992], [5.505432, -0.855405, 10.606593], [10.733407, 6.117866, 10.598088], [7.253083, 1.468964, 10.622827], [6.659119, 5.52716, 10.585427], [3.178433, 0.87552, 10.606333], [7.5363, -0.527195, 8.538347], [6.953479, 3.457689, 8.540229], [6.341377, 7.5647, 8.539162], [8.699478, 5.819854, 8.609125], [5.250557, 1.171889, 8.552137], [6.723307, 5.470588, 6.558241], [3.242185, 0.941894, 6.559989], [5.448747, -0.91156, 6.559811], [10.673575, 6.164969, 6.560978], [7.246745, 1.467583, 6.287314]]}, "relaxed_by_dft_angstrom": {"symbols": ["Ag", "Ag", "Ag", "Ag", "Ag", "Ag", "Ag", "Ag", "Ag", "Ag", "Ag", "Ag", "Ag", "Ag", "Ag", "Ag", "Ag", "Ag", "Ag", "Ag", "Ag", "Ag", "Ag", "Ag", "Ag", "Ag", "Ag", "Ag", "Ag", "Ag", "Ag", "Ag", "Ag", "Ag", "Ag", "Ag", "Ag", "Ag", "Ag", "Ag", "Ag", "Ag", "Ag", "Ag", "Ag", "Ag", "Ag", "Ag", "Ag", "Ag", "Tl", "Ag", "Ag", "Ag", "Ag", "Ag", "Ag", "Ag", "Ag", "Ag", "Ag", "Ag", "Ag", "Ag", "Ag", "Ag", "Ag", "Ag", "Ag", "Ag", "Ag", "Ag", "Ag", "Ag", "Ag", "Ag", "Ag", "Ag", "Ag", "Ag", "Ag", "Ag", "Ag", "Ag", "Ag", "Ag", "Ag", "Ag", "Ag", "Ag", "Ag", "Ag", "Ag", "Ag", "Ag", "Ag", "Ag", "Ag", "Ag", "Ag"], "cell": [[8.707596, -2.902532, 0.0], [2.902532, 8.707596, 0.0], [2.322026, 1.161013, 21.199068]], "positions": [[11.023196, 4.086523, 16.881405], [5.21249, 4.225956, 17.14447], [5.294009, 7.033793, 17.160728], [2.18236, 1.180503, 17.148345], [11.062575, 1.117106, 17.164636], [12.446539, 5.516364, 19.157365], [6.669403, 5.542419, 19.228788], [9.602403, 2.661758, 19.171525], [3.781614, 2.638993, 19.185257], [3.742411, 5.571359, 19.157437], [-0.00884, 0.029629, 0.035007], [8.711868, 0.027742, 0.035445], [8.710191, 2.930985, 0.046336], [5.216011, 4.087837, 21.220075], [2.8782, 5.831751, 0.037174], [1.46661, 1.50552, 2.097634], [10.184049, 1.453769, 2.10174], [10.123155, 4.400167, 2.103847], [4.328266, 4.34907, 2.089578], [7.251441, 1.473204, 2.028207], [2.897862, 2.924549, 4.354955], [2.886514, 5.9018, 4.078547], [11.680128, 5.84, 4.077304], [8.622932, 0.007479, 4.078716], [8.713372, 2.84658, 4.079367], [4.288948, 7.318937, 14.666261], [9.57099, -0.271957, 14.935412], [9.038703, 3.743642, 14.666159], [11.354827, 2.102073, 14.663139], [4.876342, 3.199596, 14.629045], [9.287606, 1.727584, 12.663076], [2.855351, 2.921224, 12.654021], [11.01695, 4.081441, 12.601822], [4.660152, 5.248254, 12.660985], [12.75167, 6.430679, 12.662763], [11.309924, 2.048449, 10.599247], [4.928005, 3.219074, 10.604189], [4.349289, 7.274738, 10.612129], [9.560721, -0.279429, 10.588105], [8.985707, 3.776152, 10.598923], [4.634717, 5.276111, 8.534796], [1.151545, 0.557597, 8.536789], [9.244037, 1.756318, 8.537602], [2.894314, 2.915606, 8.612396], [11.055442, 4.076543, 8.548549], [9.625354, -0.332157, 6.556661], [9.04969, 3.842658, 6.558028], [2.549172, 4.896003, 6.558125], [4.872865, 3.257872, 6.562832], [4.345352, 7.272607, 6.279226], [5.216982, 1.184513, 16.867567], [10.986957, 7.065413, 17.159714], [8.26156, 1.2, 17.144919], [8.052666, 4.053549, 17.165725], [8.129058, 6.857692, 17.147882], [6.676389, 2.625989, 19.186645], [9.572286, -0.262103, 19.228232], [6.666903, 8.454232, 19.199644], [9.599136, 5.508836, 19.157302], [6.65678, -0.267004, 19.184747], [5.806971, 2.930975, 0.035763], [5.808045, 5.822611, 0.034109], [2.905441, 0.02853, 0.040362], [11.019625, 6.98, 21.221925], [5.792003, 0.024269, 0.034644], [7.271343, 4.40513, 2.101122], [7.2813, 7.256797, 2.098009], [4.32158, 1.497622, 2.099864], [7.2308, -1.456245, 2.089639], [4.346491, 7.279283, 2.024295], [8.703628, 5.826387, 4.35594], [5.787273, 0.096066, 4.078706], [5.874696, 2.93906, 4.079868], [5.721497, 5.815809, 4.076773], [2.907933, -0.053536, 4.076011], [7.234199, 1.507983, 14.62874], [6.66682, 5.533969, 14.935468], [3.190902, 0.844862, 14.627221], [8.447399, 7.862896, 14.624911], [10.678324, 6.058346, 14.667429], [6.372451, 7.52142, 12.66727], [8.670857, 5.811964, 12.649205], [5.21205, 1.178583, 12.604146], [7.573068, -0.57008, 12.665804], [6.959543, 3.538203, 12.66758], [5.505152, -0.856042, 10.605083], [10.73325, 6.119739, 10.597694], [7.253463, 1.469752, 10.617881], [6.658433, 5.525053, 10.587754], [3.178968, 0.873084, 10.605218], [7.536607, -0.528703, 8.536172], [6.956395, 3.459554, 8.538783], [6.342103, 7.560863, 8.538294], [8.698796, 5.818349, 8.610313], [5.249526, 1.173223, 8.553704], [6.722579, 5.47004, 6.555066], [3.24438, 0.938677, 6.558843], [5.452134, -0.909279, 6.559182], [10.678526, 6.162517, 6.559775], [7.248368, 1.468683, 6.282397]]}}, {"cell": "Σ5(100) twist boundary with one Tl", "site": "in place of one Ag, 0.1 Å from site 1, with like sites only 2.71 Å apart, 10 neighbours at 2.75–3.12 Å and the next at 3.59", "energy_from_the_grain_eV": -0.284, "k_mesh": [4, 4, 2], "energy_eV": -764243.5636280983, "stress_GPa": [[0.6576, -0.013, -0.0936], [-0.013, 0.7131, 0.0219], [-0.0936, 0.0219, -0.0444]], "total_site_moment_bohr_magnetons": 0.0, "start_made_by": "relaxation in the learned potential PET-OMat", "start_angstrom": {"symbols": ["Ag", "Ag", "Tl", "Ag", "Ag", "Ag", "Ag", "Ag", "Ag", "Ag", "Ag", "Ag", "Ag", "Ag", "Ag", "Ag", "Ag", "Ag", "Ag", "Ag", "Ag", "Ag", "Ag", "Ag", "Ag", "Ag", "Ag", "Ag", "Ag", "Ag", "Ag", "Ag", "Ag", "Ag", "Ag", "Ag", "Ag", "Ag", "Ag", "Ag", "Ag", "Ag", "Ag", "Ag", "Ag", "Ag", "Ag", "Ag", "Ag", "Ag", "Ag", "Ag", "Ag", "Ag", "Ag", "Ag", "Ag", "Ag", "Ag", "Ag", "Ag", "Ag", "Ag", "Ag", "Ag", "Ag", "Ag", "Ag", "Ag", "Ag", "Ag", "Ag", "Ag", "Ag", "Ag", "Ag", "Ag", "Ag", "Ag", "Ag", "Ag", "Ag", "Ag", "Ag", "Ag", "Ag", "Ag", "Ag", "Ag", "Ag", "Ag", "Ag", "Ag", "Ag", "Ag", "Ag", "Ag", "Ag", "Ag", "Ag"], "cell": [[8.707596, -2.902532, 0.0], [2.902532, 8.707596, 0.0], [2.322026, 1.161013, 21.199068]], "positions": [[10.955767, 4.085801, 16.872725], [5.258686, 4.062035, 17.194237], [5.367628, 7.011339, 17.051365], [2.339419, 1.261248, 17.190408], [11.08506, 1.141863, 17.16389], [12.526661, 5.51535, 19.187385], [6.753662, 5.510502, 19.227336], [9.636698, 2.645606, 19.171315], [3.849381, 2.609395, 19.188623], [3.778832, 5.534626, 19.17999], [0.055698, 0.010772, 0.033231], [8.76086, 0.008973, 0.047618], [8.768196, 2.915797, 0.049907], [5.274218, 4.06655, 21.215196], [2.953144, 5.813333, 0.030513], [1.519882, 1.485462, 2.100528], [10.241297, 1.439991, 2.092791], [10.178605, 4.385838, 2.102679], [4.385864, 4.327818, 2.083923], [7.299863, 1.465616, 2.031187], [2.918044, 2.912514, 4.347547], [2.947109, 5.884881, 4.066515], [11.728505, 5.830285, 4.090582], [8.668761, 0.000168, 4.063281], [8.775316, 2.82513, 4.08876], [4.175873, 7.359446, 14.598734], [9.538648, -0.26344, 14.930481], [8.996719, 3.749354, 14.642921], [11.289664, 2.109373, 14.642342], [4.799043, 3.163873, 14.678555], [9.21691, 1.730912, 12.665947], [2.805141, 2.941759, 12.652062], [10.942307, 4.107935, 12.590995], [4.612062, 5.244224, 12.671542], [12.683399, 6.474903, 12.664518], [11.254996, 2.068192, 10.603875], [4.876287, 3.234803, 10.602044], [4.28951, 7.292417, 10.623833], [9.503798, -0.257018, 10.583542], [8.925721, 3.796713, 10.598858], [4.577258, 5.294136, 8.536406], [1.092998, 0.571823, 8.545255], [9.193551, 1.77842, 8.541469], [2.849415, 2.940003, 8.610255], [11.003739, 4.095338, 8.543879], [9.582251, -0.314899, 6.573538], [8.983215, 3.866085, 6.571738], [2.484636, 4.913932, 6.544951], [4.825481, 3.280231, 6.550054], [4.32055, 7.276714, 6.290585], [5.26951, 1.141973, 16.892977], [11.143861, 7.03753, 17.175904], [8.245239, 1.166611, 17.149669], [8.067379, 4.020221, 17.16736], [8.323264, 6.83185, 17.108624], [6.710684, 2.562541, 19.173605], [9.629271, -0.257179, 19.239368], [6.784246, 8.460772, 19.17071], [9.675678, 5.486286, 19.166484], [6.709556, -0.283207, 19.147571], [5.857918, 2.905354, 0.034289], [5.872526, 5.80479, 0.029296], [2.965992, 0.005826, 0.052348], [11.074837, 6.972291, 21.220982], [5.842499, 0.007454, 0.039085], [7.32545, 4.386878, 2.101892], [7.334949, 7.242288, 2.09725], [4.369672, 1.483849, 2.106604], [7.283892, -1.478109, 2.089332], [4.400314, 7.266288, 2.026313], [8.72243, 5.813995, 4.34905], [5.847265, 0.081115, 4.06911], [5.923818, 2.929217, 4.093535], [5.765756, 5.804709, 4.064275], [2.966636, -0.077648, 4.089519], [7.148336, 1.543273, 14.682388], [6.666788, 5.48163, 14.867472], [3.16074, 0.863922, 14.636126], [8.370179, 7.946249, 14.636284], [10.561267, 6.103141, 14.692258], [6.306156, 7.546295, 12.660701], [8.604151, 5.846658, 12.649035], [5.158357, 1.206563, 12.604163], [7.507171, -0.540892, 12.679897], [6.904206, 3.539979, 12.668474], [5.446447, -0.830986, 10.606193], [10.673268, 6.145685, 10.600744], [7.196688, 1.483478, 10.616327], [6.601406, 5.543727, 10.588617], [3.120229, 0.898011, 10.606277], [7.479267, -0.5108, 8.530997], [6.897762, 3.473166, 8.542918], [6.288471, 7.584406, 8.548437], [8.651154, 5.843484, 8.61066], [5.19792, 1.190487, 8.54315], [6.676499, 5.491153, 6.575625], [3.178769, 0.961785, 6.57182], [5.385053, -0.893423, 6.546381], [10.631301, 6.182302, 6.548956], [7.223506, 1.470881, 6.288551]]}, "relaxed_by_dft_angstrom": {"symbols": ["Ag", "Ag", "Tl", "Ag", "Ag", "Ag", "Ag", "Ag", "Ag", "Ag", "Ag", "Ag", "Ag", "Ag", "Ag", "Ag", "Ag", "Ag", "Ag", "Ag", "Ag", "Ag", "Ag", "Ag", "Ag", "Ag", "Ag", "Ag", "Ag", "Ag", "Ag", "Ag", "Ag", "Ag", "Ag", "Ag", "Ag", "Ag", "Ag", "Ag", "Ag", "Ag", "Ag", "Ag", "Ag", "Ag", "Ag", "Ag", "Ag", "Ag", "Ag", "Ag", "Ag", "Ag", "Ag", "Ag", "Ag", "Ag", "Ag", "Ag", "Ag", "Ag", "Ag", "Ag", "Ag", "Ag", "Ag", "Ag", "Ag", "Ag", "Ag", "Ag", "Ag", "Ag", "Ag", "Ag", "Ag", "Ag", "Ag", "Ag", "Ag", "Ag", "Ag", "Ag", "Ag", "Ag", "Ag", "Ag", "Ag", "Ag", "Ag", "Ag", "Ag", "Ag", "Ag", "Ag", "Ag", "Ag", "Ag", "Ag"], "cell": [[8.707596, -2.902532, 0.0], [2.902532, 8.707596, 0.0], [2.322026, 1.161013, 21.199068]], "positions": [[10.955767, 4.085801, 16.872725], [5.258686, 4.062035, 17.194237], [5.367628, 7.011339, 17.051365], [2.339419, 1.261248, 17.190408], [11.08506, 1.141863, 17.16389], [12.526661, 5.51535, 19.187385], [6.753662, 5.510502, 19.227336], [9.636698, 2.645606, 19.171315], [3.849381, 2.609395, 19.188623], [3.778832, 5.534626, 19.17999], [0.055698, 0.010772, 0.033231], [8.76086, 0.008973, 0.047618], [8.768196, 2.915797, 0.049907], [5.274218, 4.06655, 21.215196], [2.953144, 5.813333, 0.030513], [1.519882, 1.485462, 2.100528], [10.241297, 1.439991, 2.092791], [10.178605, 4.385838, 2.102679], [4.385864, 4.327818, 2.083923], [7.299863, 1.465616, 2.031187], [2.918044, 2.912514, 4.347547], [2.947109, 5.884881, 4.066515], [11.728505, 5.830285, 4.090582], [8.668761, 0.000168, 4.063281], [8.775316, 2.82513, 4.08876], [4.175873, 7.359446, 14.598734], [9.538648, -0.26344, 14.930481], [8.996719, 3.749354, 14.642921], [11.289664, 2.109373, 14.642342], [4.799043, 3.163873, 14.678555], [9.21691, 1.730912, 12.665947], [2.805141, 2.941759, 12.652062], [10.942307, 4.107935, 12.590995], [4.612062, 5.244224, 12.671542], [12.683399, 6.474903, 12.664518], [11.254996, 2.068192, 10.603875], [4.876287, 3.234803, 10.602044], [4.28951, 7.292417, 10.623833], [9.503798, -0.257018, 10.583542], [8.925721, 3.796713, 10.598858], [4.577258, 5.294136, 8.536406], [1.092998, 0.571823, 8.545255], [9.193551, 1.77842, 8.541469], [2.849415, 2.940003, 8.610255], [11.003739, 4.095338, 8.543879], [9.582251, -0.314899, 6.573538], [8.983215, 3.866085, 6.571738], [2.484636, 4.913932, 6.544951], [4.825481, 3.280231, 6.550054], [4.32055, 7.276714, 6.290585], [5.26951, 1.141973, 16.892977], [11.143861, 7.03753, 17.175904], [8.245239, 1.166611, 17.149669], [8.067379, 4.020221, 17.16736], [8.323264, 6.83185, 17.108624], [6.710684, 2.562541, 19.173605], [9.629271, -0.257179, 19.239368], [6.784246, 8.460772, 19.17071], [9.675678, 5.486286, 19.166484], [6.709556, -0.283207, 19.147571], [5.857918, 2.905354, 0.034289], [5.872526, 5.80479, 0.029296], [2.965992, 0.005826, 0.052348], [11.074837, 6.972291, 21.220982], [5.842499, 0.007454, 0.039085], [7.32545, 4.386878, 2.101892], [7.334949, 7.242288, 2.09725], [4.369672, 1.483849, 2.106604], [7.283892, -1.478109, 2.089332], [4.400314, 7.266288, 2.026313], [8.72243, 5.813995, 4.34905], [5.847265, 0.081115, 4.06911], [5.923818, 2.929217, 4.093535], [5.765756, 5.804709, 4.064275], [2.966636, -0.077648, 4.089519], [7.148336, 1.543273, 14.682388], [6.666788, 5.48163, 14.867472], [3.16074, 0.863922, 14.636126], [8.370179, 7.946249, 14.636284], [10.561267, 6.103141, 14.692258], [6.306156, 7.546295, 12.660701], [8.604151, 5.846658, 12.649035], [5.158357, 1.206563, 12.604163], [7.507171, -0.540892, 12.679897], [6.904206, 3.539979, 12.668474], [5.446447, -0.830986, 10.606193], [10.673268, 6.145685, 10.600744], [7.196688, 1.483478, 10.616327], [6.601406, 5.543727, 10.588617], [3.120229, 0.898011, 10.606277], [7.479267, -0.5108, 8.530997], [6.897762, 3.473166, 8.542918], [6.288471, 7.584406, 8.548437], [8.651154, 5.843484, 8.61066], [5.19792, 1.190487, 8.54315], [6.676499, 5.491153, 6.575625], [3.178769, 0.961785, 6.57182], [5.385053, -0.893423, 6.546381], [10.631301, 6.182302, 6.548956], [7.223506, 1.470881, 6.288551]]}}, {"cell": "Σ5(100) twist boundary with one Tl", "site": "in place of one Ag, 0.1 Å from site 3, with like sites only 2.85 Å apart, 12 neighbours at 2.88–3.08 Å and the next at 4.00", "energy_from_the_grain_eV": -0.054, "k_mesh": [4, 4, 2], "energy_eV": -764243.3306418741, "stress_GPa": [[0.7002, -0.008, 0.0564], [-0.008, 0.7263, -0.0186], [0.0564, -0.0186, -0.1046]], "total_site_moment_bohr_magnetons": 0.0, "start_made_by": "relaxation in the learned potential PET-OMat", "start_angstrom": {"symbols": ["Ag", "Ag", "Ag", "Ag", "Ag", "Ag", "Ag", "Ag", "Ag", "Ag", "Ag", "Ag", "Ag", "Ag", "Ag", "Ag", "Ag", "Ag", "Ag", "Ag", "Ag", "Ag", "Ag", "Ag", "Ag", "Ag", "Ag", "Ag", "Ag", "Ag", "Ag", "Ag", "Ag", "Ag", "Ag", "Ag", "Ag", "Ag", "Ag", "Ag", "Ag", "Ag", "Ag", "Ag", "Ag", "Ag", "Ag", "Ag", "Ag", "Ag", "Ag", "Ag", "Ag", "Ag", "Ag", "Ag", "Ag", "Ag", "Ag", "Ag", "Ag", "Ag", "Ag", "Ag", "Ag", "Ag", "Ag", "Ag", "Ag", "Ag", "Ag", "Ag", "Ag", "Ag", "Ag", "Ag", "Ag", "Ag", "Ag", "Ag", "Ag", "Tl", "Ag", "Ag", "Ag", "Ag", "Ag", "Ag", "Ag", "Ag", "Ag", "Ag", "Ag", "Ag", "Ag", "Ag", "Ag", "Ag", "Ag", "Ag"], "cell": [[8.707596, -2.902532, 0.0], [2.902532, 8.707596, 0.0], [2.322026, 1.161013, 21.199068]], "positions": [[11.023146, 4.09715, 16.911265], [5.158194, 4.180222, 17.165656], [5.269593, 7.021371, 17.185685], [2.205657, 1.191465, 17.165638], [10.990106, 1.130048, 17.181051], [12.426712, 5.531853, 19.153491], [6.637804, 5.554125, 19.228099], [9.561157, 2.689167, 19.169447], [3.76454, 2.63073, 19.152178], [3.705189, 5.576552, 19.159405], [-0.036439, 0.043792, 0.022535], [8.682247, 0.039366, 0.020604], [8.681061, 2.948714, 0.038604], [5.182743, 4.101044, 21.205512], [2.857082, 5.848528, 0.020737], [1.433815, 1.524804, 2.082799], [10.160837, 1.470299, 2.087149], [10.096973, 4.417935, 2.084576], [4.301657, 4.366718, 2.078565], [7.221273, 1.483753, 2.013626], [2.885439, 2.934967, 4.334751], [2.853498, 5.924873, 4.072212], [11.657643, 5.856139, 4.058602], [8.595897, 0.027228, 4.067922], [8.680969, 2.863699, 4.05556], [4.322931, 7.30735, 14.672371], [9.589769, -0.267731, 14.951833], [9.105658, 3.627431, 14.74938], [11.445472, 2.065989, 14.688615], [4.916579, 3.123291, 14.676844], [9.333664, 1.704156, 12.681393], [2.89683, 2.902746, 12.674912], [11.085002, 4.035206, 12.618657], [4.713138, 5.204379, 12.673948], [12.789916, 6.437966, 12.682803], [11.35165, 2.023533, 10.599314], [4.955317, 3.189207, 10.594885], [4.377201, 7.259135, 10.610402], [9.59625, -0.286426, 10.587926], [9.027365, 3.728508, 10.572241], [4.657453, 5.260649, 8.520819], [1.183519, 0.545854, 8.519056], [9.273182, 1.735124, 8.517476], [2.9184, 2.898431, 8.596768], [11.086329, 4.058113, 8.538317], [9.649075, -0.351761, 6.532681], [9.078085, 3.829842, 6.544579], [2.576739, 4.87828, 6.547936], [4.890989, 3.247621, 6.553667], [4.358048, 7.268974, 6.272738], [5.198032, 1.199411, 16.911284], [10.971126, 7.106073, 17.172978], [8.172864, 1.230756, 17.175794], [8.01601, 4.105448, 17.177652], [8.09321, 6.93339, 17.193196], [6.618073, 2.630121, 19.154028], [9.542082, -0.244537, 19.225217], [6.655892, 8.493083, 19.170818], [9.577722, 5.536294, 19.156984], [6.607876, -0.220691, 19.160632], [5.771696, 2.945634, 0.022381], [5.781105, 5.844602, 0.018935], [2.873006, 0.046931, 0.038262], [10.990113, 7.00524, 21.204461], [5.75879, 0.045161, 0.020493], [7.242442, 4.427652, 2.083049], [7.257116, 7.274563, 2.086581], [4.291358, 1.514634, 2.08383], [7.200333, -1.437796, 2.080229], [4.319066, 7.288226, 2.01363], [8.689601, 5.835842, 4.33895], [5.750573, 0.119229, 4.074856], [5.85617, 2.952021, 4.057274], [5.69699, 5.829862, 4.07123], [2.871497, -0.039398, 4.051872], [7.22316, 1.498722, 14.668036], [6.62715, 5.518517, 15.011352], [3.250489, 0.830407, 14.69068], [8.496264, 7.944473, 14.729011], [10.748543, 6.035553, 14.712633], [6.357283, 7.551492, 12.677122], [8.666687, 5.793385, 12.717902], [5.225771, 1.151691, 12.609475], [7.621653, -0.554171, 12.68671], [6.972996, 3.458746, 12.672132], [5.52237, -0.84399, 10.566145], [10.791119, 6.110212, 10.576197], [7.283658, 1.444425, 10.613611], [6.658614, 5.502095, 10.5546], [3.196874, 0.867447, 10.595596], [7.568879, -0.539174, 8.527193], [6.984216, 3.438769, 8.525578], [6.360882, 7.550973, 8.520329], [8.72541, 5.79965, 8.598588], [5.275331, 1.163698, 8.530726], [6.746154, 5.455541, 6.541181], [3.275979, 0.927976, 6.536735], [5.482975, -0.926978, 6.553882], [10.696255, 6.146691, 6.559103], [7.261255, 1.463704, 6.273152]]}, "relaxed_by_dft_angstrom": {"symbols": ["Ag", "Ag", "Ag", "Ag", "Ag", "Ag", "Ag", "Ag", "Ag", "Ag", "Ag", "Ag", "Ag", "Ag", "Ag", "Ag", "Ag", "Ag", "Ag", "Ag", "Ag", "Ag", "Ag", "Ag", "Ag", "Ag", "Ag", "Ag", "Ag", "Ag", "Ag", "Ag", "Ag", "Ag", "Ag", "Ag", "Ag", "Ag", "Ag", "Ag", "Ag", "Ag", "Ag", "Ag", "Ag", "Ag", "Ag", "Ag", "Ag", "Ag", "Ag", "Ag", "Ag", "Ag", "Ag", "Ag", "Ag", "Ag", "Ag", "Ag", "Ag", "Ag", "Ag", "Ag", "Ag", "Ag", "Ag", "Ag", "Ag", "Ag", "Ag", "Ag", "Ag", "Ag", "Ag", "Ag", "Ag", "Ag", "Ag", "Ag", "Ag", "Tl", "Ag", "Ag", "Ag", "Ag", "Ag", "Ag", "Ag", "Ag", "Ag", "Ag", "Ag", "Ag", "Ag", "Ag", "Ag", "Ag", "Ag", "Ag"], "cell": [[8.707596, -2.902532, 0.0], [2.902532, 8.707596, 0.0], [2.322026, 1.161013, 21.199068]], "positions": [[11.023146, 4.09715, 16.911265], [5.158194, 4.180222, 17.165656], [5.269593, 7.021371, 17.185685], [2.205657, 1.191465, 17.165638], [10.990106, 1.130048, 17.181051], [12.426712, 5.531853, 19.153491], [6.637804, 5.554125, 19.228099], [9.561157, 2.689167, 19.169447], [3.76454, 2.63073, 19.152178], [3.705189, 5.576552, 19.159405], [-0.036439, 0.043792, 0.022535], [8.682247, 0.039366, 0.020604], [8.681061, 2.948714, 0.038604], [5.182743, 4.101044, 21.205512], [2.857082, 5.848528, 0.020737], [1.433815, 1.524804, 2.082799], [10.160837, 1.470299, 2.087149], [10.096973, 4.417935, 2.084576], [4.301657, 4.366718, 2.078565], [7.221273, 1.483753, 2.013626], [2.885439, 2.934967, 4.334751], [2.853498, 5.924873, 4.072212], [11.657643, 5.856139, 4.058602], [8.595897, 0.027228, 4.067922], [8.680969, 2.863699, 4.05556], [4.322931, 7.30735, 14.672371], [9.589769, -0.267731, 14.951833], [9.105658, 3.627431, 14.74938], [11.445472, 2.065989, 14.688615], [4.916579, 3.123291, 14.676844], [9.333664, 1.704156, 12.681393], [2.89683, 2.902746, 12.674912], [11.085002, 4.035206, 12.618657], [4.713138, 5.204379, 12.673948], [12.789916, 6.437966, 12.682803], [11.35165, 2.023533, 10.599314], [4.955317, 3.189207, 10.594885], [4.377201, 7.259135, 10.610402], [9.59625, -0.286426, 10.587926], [9.027365, 3.728508, 10.572241], [4.657453, 5.260649, 8.520819], [1.183519, 0.545854, 8.519056], [9.273182, 1.735124, 8.517476], [2.9184, 2.898431, 8.596768], [11.086329, 4.058113, 8.538317], [9.649075, -0.351761, 6.532681], [9.078085, 3.829842, 6.544579], [2.576739, 4.87828, 6.547936], [4.890989, 3.247621, 6.553667], [4.358048, 7.268974, 6.272738], [5.198032, 1.199411, 16.911284], [10.971126, 7.106073, 17.172978], [8.172864, 1.230756, 17.175794], [8.01601, 4.105448, 17.177652], [8.09321, 6.93339, 17.193196], [6.618073, 2.630121, 19.154028], [9.542082, -0.244537, 19.225217], [6.655892, 8.493083, 19.170818], [9.577722, 5.536294, 19.156984], [6.607876, -0.220691, 19.160632], [5.771696, 2.945634, 0.022381], [5.781105, 5.844602, 0.018935], [2.873006, 0.046931, 0.038262], [10.990113, 7.00524, 21.204461], [5.75879, 0.045161, 0.020493], [7.242442, 4.427652, 2.083049], [7.257116, 7.274563, 2.086581], [4.291358, 1.514634, 2.08383], [7.200333, -1.437796, 2.080229], [4.319066, 7.288226, 2.01363], [8.689601, 5.835842, 4.33895], [5.750573, 0.119229, 4.074856], [5.85617, 2.952021, 4.057274], [5.69699, 5.829862, 4.07123], [2.871497, -0.039398, 4.051872], [7.22316, 1.498722, 14.668036], [6.62715, 5.518517, 15.011352], [3.250489, 0.830407, 14.69068], [8.496264, 7.944473, 14.729011], [10.748543, 6.035553, 14.712633], [6.357283, 7.551492, 12.677122], [8.666687, 5.793385, 12.717902], [5.225771, 1.151691, 12.609475], [7.621653, -0.554171, 12.68671], [6.972996, 3.458746, 12.672132], [5.52237, -0.84399, 10.566145], [10.791119, 6.110212, 10.576197], [7.283658, 1.444425, 10.613611], [6.658614, 5.502095, 10.5546], [3.196874, 0.867447, 10.595596], [7.568879, -0.539174, 8.527193], [6.984216, 3.438769, 8.525578], [6.360882, 7.550973, 8.520329], [8.72541, 5.79965, 8.598588], [5.275331, 1.163698, 8.530726], [6.746154, 5.455541, 6.541181], [3.275979, 0.927976, 6.536735], [5.482975, -0.926978, 6.553882], [10.696255, 6.146691, 6.559103], [7.261255, 1.463704, 6.273152]]}}], "run_times": ["r²SCAN equation of state in the DFT code (1 atoms): 14 s on 16 vCPUs (Intel Xeon).", "vibrations with the learned potential PET-OMat (108 atoms): 63 s on 16 vCPUs (Intel Xeon).", "search for sites, and vibrations, with the learned potential PET-OMat, 4 runs (88 to 108 atoms): 76 to 196 s each on 16 vCPUs (AMD EPYC, Intel Xeon).", "r²SCAN relaxation, 14 runs (88 to 108 atoms): 119 to 850 s each on 16 vCPUs (AMD EPYC, Intel Xeon).", "search for the boundary's structure with the learned potential PET-OMat, 3 runs (88 to 100 atoms): 48 to 56 s each on 16 vCPUs (Intel Xeon)."]}